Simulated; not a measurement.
{"material": "As in Ru at 550 K", "family": "solutes at the grain boundaries of liners, plugs and other chip metals", "design": {"metal": "Ru", "solute": "As", "kelvin": 550}, "subject": "A solute's segregation to high-angle grain boundaries of a metal", "method": "The DFT code: r²SCAN with PAW at 420 eV and Gaussian smearing of 0.2 eV, extrapolated to none, with spin where the host is Co, and a starting spin on solutes that may keep one. One solute lies in a crystal of 96 to 128 atoms, or at one of three high-angle boundaries in a periodic bicrystal of 80 to 112. The learned potential PET-OMat (or PET-MAD, for Ti, and for O and F in Co, Mo and W) picks up to four sites at each, and DFT relaxes them. The boundaries' widths, the harmonic vibrations and the thermal expansion come from such a potential. White and Coghlan's isotherm combines the sites. Each energy is corrected, from DFT's stress, for the strain that the cell would release if the grain could swell or the boundary widen. The boundary's stiffness is the potential's.", "check_against_measurements": {"summary": "No usable free energy of one solute was found measured in any of these metals, so the checks are on others. On fourteen pairs in Cu, Ni, Al, Pt and Nb, the change between two solutes was 0.28 eV off, against 0.46 for predicting no change, and on ten in Fe it was 0.55 against 0.35, mostly since P and S were 1.1 and 0.7 eV too strong, with nearly every large change in the right direction. The measured values were about 0.6 of ours, so the error grows with the strength. Four pairs in hcp metals were checked, which is too few for a verdict. Ca and Y in Mg (−0.37 and −0.25 eV) were near the −0.32 and −0.27 that we derived from single boundaries' profiles (Mouhib 2024, whose own value from the peak is about −0.16, and Robson 2016). Co and Cr in Zr were too strong by 1.2 and 0.5 eV, against tracer diffusion's −0.07 and 0 (Corvalán Moya 2007), and the cause is unchecked. In an as-grown Ru film, which needn't be at equilibrium, one impurity that segregates in our calculation wasn't enriched at the boundaries (Wang and co-workers). Nothing checks the deepest site or the added volume, and the clean boundaries' energies, which the reports print, failed a check against hot metals, by threefold in W and Mo.", "properties": {"free energy of segregation to the boundaries": {"bar": "unchecked", "least_change_taken_as_resolved": "0.7 eV"}}, "failed": {"a clean boundary's energy": "an error in a change of 0.60 in the logarithm, against a bar of 0.30 and 0.50 for predicting no change"}}, "limits": "Three ordered boundaries stand for a polycrystal's. The sites fill independently, so solutes neither attract nor repel one another, beyond their own images 5 to 10 Å away. Whether the solute would dissolve or precipitate isn't tested. A site is set aside if the boundary rebuilds around it and stays so without the solute. In the small cell one grain can slide about 1 Å towards a solute. Such sites are kept, and their number is rough. A solute with no preference comes out near −0.05 eV, since the sites that are counted can make several monolayers. The boundaries in Ti, hcp Co and Au include twins or other boundaries of low energy, since some that are more general rebuild in the potential. r²SCAN in the DFT code gives hcp Co a fault of −75 mJ/m², against a measured 27 (Korner 1983), and magnetises Pd, which is held nonmagnetic here. The causes are unchecked. A solute with spin starts from one state in each cell, and no lower one is sought. In test cells of non-magnetic metals, of which only Cu's had a grain boundary, other starts lowered none by more than 0.13 eV, except Co in Au (0.7 eV). At the twist boundaries of Ti and hcp Co, the k-mesh lacks some of the cell's symmetry along its long axis, which the DFT code may warn of. The effect wasn't measured.", "values": [{"property": "volume that one dissolved atom adds", "value": 1.249, "unit": "Å³"}, {"property": "free energy of segregation to the boundaries", "value": -1.048, "unit": "eV"}, {"property": "segregation energy at the deepest site that was calculated", "value": -1.279, "unit": "eV"}], "free_energy_of_segregation_eV_by_kelvin": {"400": -1.084, "500": -1.059, "600": -1.037, "700": -1.018, "800": -0.999, "900": -0.981}, "report": "Ru is hcp here, with a = 2.704 Å, c = 4.262 Å and a bulk modulus of 339 GPa.\nIn the grain, As (in place of one Ru, 12 neighbours at 2.66–2.74 Å and the next at 3.79) changes the volume by +1.25 Å³, or +9% of one Ru atom's. The learned potential PET-OMat relaxed that cell, and r²SCAN relaxed it further.\nThe energy to move one As from the grain to each site, without vibrations, so that a negative one attracts it. The learned potential PET-OMat picked and first relaxed these sites, and r²SCAN in the DFT code relaxed them further wherever its forces asked for that. A site's number names a place in that clean boundary, and is the same for every solute in this metal. Its count can take in other sites that are nearly alike.\n  Σ7(21-30) tilt, clean 1.90 J/m² at 0 K:\n    -1.28 eV, counted as 6.6 sites/nm² (in place of one Ru, 0.1 Å from site 1, 10 neighbours at 2.44–2.72 Å and the next at 3.50)\n    -1.21 eV, counted as 6.6 sites/nm² (in place of one Ru, 0.1 Å from site 2, 10 neighbours at 2.52–2.84 Å and the next at 3.62)\n    -0.98 eV, counted as 6.6 sites/nm² (in place of one Ru, 0.2 Å from site 3, 9 neighbours at 2.41–2.77 Å and the next at 3.34)\n  (11-22) twin, clean 0.77 J/m² at 0 K:\n    -0.54 eV, counted as 16.9 sites/nm² (in place of one Ru, 0.0 Å from site 1, with like sites only 2.50 Å apart, 11 neighbours at 2.50–2.84 Å and the next at 3.63)\n    -0.38 eV, counted as 8.5 sites/nm² (in place of one Ru, 0.1 Å from site 3, with like sites only 2.65 Å apart, 12 neighbours at 2.58–2.87 Å and the next at 3.70)\n    -0.07 eV, counted as 16.9 sites/nm² (in place of one Ru, 0.0 Å from site 2, with like sites only 2.65 Å apart, 12 neighbours at 2.62–2.76 Å and the next at 3.73)\n  Σ7(0001) twist, clean 1.19 J/m² at 0 K:\n    -1.03 eV, counted as 4.5 sites/nm² (in place of one Ru, with the grains slid, 10 neighbours at 2.48–2.83 Å and the next at 3.53)\n    -1.02 eV, counted as 1.1 sites/nm² (in place of one Ru, 0.3 Å from site 3, 10 neighbours at 2.47–2.86 Å and the next at 3.34)\nTo the three boundaries together, at 550 K and a quarter of a monolayer, the free energy of segregation is -1.05 eV. It would be -1.10 without the vibrations and thermal expansion, which are the learned potential's, on the structures that it relaxed.", "cells": [{"cell": "clean grain", "k_mesh": [5, 5, 5], "energy_eV": -565507.420461315, "stress_GPa": [[-0.1759, 0.0, -0.0], [0.0, -0.1759, -0.0], [-0.0, -0.0, -0.1115]], "total_site_moment_bohr_magnetons": 0.0, "start_made_by": "the ideal lattice", "start_angstrom": {"symbols": ["Ru", "Ru", "Ru", "Ru", "Ru", "Ru", "Ru", "Ru", "Ru", "Ru", "Ru", "Ru", "Ru", "Ru", "Ru", "Ru", "Ru", "Ru", "Ru", "Ru", "Ru", "Ru", "Ru", "Ru", "Ru", "Ru", "Ru", "Ru", "Ru", "Ru", "Ru", "Ru", "Ru", "Ru", "Ru", "Ru", "Ru", "Ru", "Ru", "Ru", "Ru", "Ru", "Ru", "Ru", "Ru", "Ru", "Ru", "Ru", "Ru", "Ru", "Ru", "Ru", "Ru", "Ru", "Ru", "Ru", "Ru", "Ru", "Ru", "Ru", "Ru", "Ru", "Ru", "Ru", "Ru", "Ru", "Ru", "Ru", "Ru", "Ru", "Ru", "Ru", "Ru", "Ru", "Ru", "Ru", "Ru", "Ru", "Ru", "Ru", "Ru", "Ru", "Ru", "Ru", "Ru", "Ru", "Ru", "Ru", "Ru", "Ru", "Ru", "Ru", "Ru", "Ru", "Ru", "Ru"], "cell": [[10.8148, 0.0, 0.0], [-5.4074, 9.365892, 0.0], [0.0, 0.0, 12.7848]], "positions": [[0.0, 0.0, 0.0], [0.0, 1.560982, 2.1308], [0.0, 0.0, 4.2616], [0.0, 1.560982, 6.3924], [0.0, 0.0, 8.5232], [0.0, 1.560982, 10.654], [-1.35185, 2.341473, 0.0], [-1.35185, 3.902455, 2.1308], [-1.35185, 2.341473, 4.2616], [-1.35185, 3.902455, 6.3924], [-1.35185, 2.341473, 8.5232], [-1.35185, 3.902455, 10.654], [-2.7037, 4.682946, 0.0], [-2.7037, 6.243928, 2.1308], [-2.7037, 4.682946, 4.2616], [-2.7037, 6.243928, 6.3924], [-2.7037, 4.682946, 8.5232], [-2.7037, 6.243928, 10.654], [-4.05555, 7.024419, 0.0], [-4.05555, 8.585401, 2.1308], [-4.05555, 7.024419, 4.2616], [-4.05555, 8.585401, 6.3924], [-4.05555, 7.024419, 8.5232], [-4.05555, 8.585401, 10.654], [2.7037, 0.0, 0.0], [2.7037, 1.560982, 2.1308], [2.7037, 0.0, 4.2616], [2.7037, 1.560982, 6.3924], [2.7037, 0.0, 8.5232], [2.7037, 1.560982, 10.654], [1.35185, 2.341473, 0.0], [1.35185, 3.902455, 2.1308], [1.35185, 2.341473, 4.2616], [1.35185, 3.902455, 6.3924], [1.35185, 2.341473, 8.5232], [1.35185, 3.902455, 10.654], [0.0, 4.682946, 0.0], [0.0, 6.243928, 2.1308], [0.0, 4.682946, 4.2616], [0.0, 6.243928, 6.3924], [0.0, 4.682946, 8.5232], [0.0, 6.243928, 10.654], [-1.35185, 7.024419, 0.0], [-1.35185, 8.585401, 2.1308], [-1.35185, 7.024419, 4.2616], [-1.35185, 8.585401, 6.3924], [-1.35185, 7.024419, 8.5232], [-1.35185, 8.585401, 10.654], [5.4074, 0.0, 0.0], [5.4074, 1.560982, 2.1308], [5.4074, 0.0, 4.2616], [5.4074, 1.560982, 6.3924], [5.4074, 0.0, 8.5232], [5.4074, 1.560982, 10.654], [4.05555, 2.341473, 0.0], [4.05555, 3.902455, 2.1308], [4.05555, 2.341473, 4.2616], [4.05555, 3.902455, 6.3924], [4.05555, 2.341473, 8.5232], [4.05555, 3.902455, 10.654], [2.7037, 4.682946, 0.0], [2.7037, 6.243928, 2.1308], [2.7037, 4.682946, 4.2616], [2.7037, 6.243928, 6.3924], [2.7037, 4.682946, 8.5232], [2.7037, 6.243928, 10.654], [1.35185, 7.024419, 0.0], [1.35185, 8.585401, 2.1308], [1.35185, 7.024419, 4.2616], [1.35185, 8.585401, 6.3924], [1.35185, 7.024419, 8.5232], [1.35185, 8.585401, 10.654], [8.1111, 0.0, 0.0], [8.1111, 1.560982, 2.1308], [8.1111, 0.0, 4.2616], [8.1111, 1.560982, 6.3924], [8.1111, 0.0, 8.5232], [8.1111, 1.560982, 10.654], [6.75925, 2.341473, 0.0], [6.75925, 3.902455, 2.1308], [6.75925, 2.341473, 4.2616], [6.75925, 3.902455, 6.3924], [6.75925, 2.341473, 8.5232], [6.75925, 3.902455, 10.654], [5.4074, 4.682946, 0.0], [5.4074, 6.243928, 2.1308], [5.4074, 4.682946, 4.2616], [5.4074, 6.243928, 6.3924], [5.4074, 4.682946, 8.5232], [5.4074, 6.243928, 10.654], [4.05555, 7.024419, 0.0], [4.05555, 8.585401, 2.1308], [4.05555, 7.024419, 4.2616], [4.05555, 8.585401, 6.3924], [4.05555, 7.024419, 8.5232], [4.05555, 8.585401, 10.654]]}, "relaxed_by_dft_angstrom": {"symbols": ["Ru", "Ru", "Ru", "Ru", "Ru", "Ru", "Ru", "Ru", "Ru", "Ru", "Ru", "Ru", "Ru", "Ru", "Ru", "Ru", "Ru", "Ru", "Ru", "Ru", "Ru", "Ru", "Ru", "Ru", "Ru", "Ru", "Ru", "Ru", "Ru", "Ru", "Ru", "Ru", "Ru", "Ru", "Ru", "Ru", "Ru", "Ru", "Ru", "Ru", "Ru", "Ru", "Ru", "Ru", "Ru", "Ru", "Ru", "Ru", "Ru", "Ru", "Ru", "Ru", "Ru", "Ru", "Ru", "Ru", "Ru", "Ru", "Ru", "Ru", "Ru", "Ru", "Ru", "Ru", "Ru", "Ru", "Ru", "Ru", "Ru", "Ru", "Ru", "Ru", "Ru", "Ru", "Ru", "Ru", "Ru", "Ru", "Ru", "Ru", "Ru", "Ru", "Ru", "Ru", "Ru", "Ru", "Ru", "Ru", "Ru", "Ru", "Ru", "Ru", "Ru", "Ru", "Ru", "Ru"], "cell": [[10.8148, 0.0, 0.0], [-5.4074, 9.365892, 0.0], [0.0, 0.0, 12.7848]], "positions": [[-0.0, -0.0, -0.0], [0.0, 1.560982, 2.1308], [-0.0, -0.0, 4.2616], [0.0, 1.560982, 6.3924], [-0.0, -0.0, 8.5232], [0.0, 1.560982, 10.654], [-1.35185, 2.341473, -0.0], [-1.35185, 3.902455, 2.1308], [-1.35185, 2.341473, 4.2616], [-1.35185, 3.902455, 6.3924], [-1.35185, 2.341473, 8.5232], [-1.35185, 3.902455, 10.654], [-2.7037, 4.682946, -0.0], [-2.7037, 6.243928, 2.1308], [-2.7037, 4.682946, 4.2616], [-2.7037, 6.243928, 6.3924], [-2.7037, 4.682946, 8.5232], [-2.7037, 6.243928, 10.654], [-4.05555, 7.024419, -0.0], [-4.05555, 8.585401, 2.1308], [-4.05555, 7.024419, 4.2616], [-4.05555, 8.585401, 6.3924], [-4.05555, 7.024419, 8.5232], [-4.05555, 8.585401, 10.654], [2.7037, -0.0, -0.0], [2.7037, 1.560982, 2.1308], [2.7037, -0.0, 4.2616], [2.7037, 1.560982, 6.3924], [2.7037, -0.0, 8.5232], [2.7037, 1.560982, 10.654], [1.35185, 2.341473, -0.0], [1.35185, 3.902455, 2.1308], [1.35185, 2.341473, 4.2616], [1.35185, 3.902455, 6.3924], [1.35185, 2.341473, 8.5232], [1.35185, 3.902455, 10.654], [-0.0, 4.682946, -0.0], [0.0, 6.243928, 2.1308], [-0.0, 4.682946, 4.2616], [0.0, 6.243928, 6.3924], [-0.0, 4.682946, 8.5232], [0.0, 6.243928, 10.654], [-1.35185, 7.024419, -0.0], [-1.35185, 8.585401, 2.1308], [-1.35185, 7.024419, 4.2616], [-1.35185, 8.585401, 6.3924], [-1.35185, 7.024419, 8.5232], [-1.35185, 8.585401, 10.654], [5.4074, -0.0, -0.0], [5.4074, 1.560982, 2.1308], [5.4074, -0.0, 4.2616], [5.4074, 1.560982, 6.3924], [5.4074, -0.0, 8.5232], [5.4074, 1.560982, 10.654], [4.05555, 2.341473, -0.0], [4.05555, 3.902455, 2.1308], [4.05555, 2.341473, 4.2616], [4.05555, 3.902455, 6.3924], [4.05555, 2.341473, 8.5232], [4.05555, 3.902455, 10.654], [2.7037, 4.682946, -0.0], [2.7037, 6.243928, 2.1308], [2.7037, 4.682946, 4.2616], [2.7037, 6.243928, 6.3924], [2.7037, 4.682946, 8.5232], [2.7037, 6.243928, 10.654], [1.35185, 7.024419, -0.0], [1.35185, 8.585401, 2.1308], [1.35185, 7.024419, 4.2616], [1.35185, 8.585401, 6.3924], [1.35185, 7.024419, 8.5232], [1.35185, 8.585401, 10.654], [8.1111, -0.0, -0.0], [8.1111, 1.560982, 2.1308], [8.1111, -0.0, 4.2616], [8.1111, 1.560982, 6.3924], [8.1111, -0.0, 8.5232], [8.1111, 1.560982, 10.654], [6.75925, 2.341473, -0.0], [6.75925, 3.902455, 2.1308], [6.75925, 2.341473, 4.2616], [6.75925, 3.902455, 6.3924], [6.75925, 2.341473, 8.5232], [6.75925, 3.902455, 10.654], [5.4074, 4.682946, -0.0], [5.4074, 6.243928, 2.1308], [5.4074, 4.682946, 4.2616], [5.4074, 6.243928, 6.3924], [5.4074, 4.682946, 8.5232], [5.4074, 6.243928, 10.654], [4.05555, 7.024419, -0.0], [4.05555, 8.585401, 2.1308], [4.05555, 7.024419, 4.2616], [4.05555, 8.585401, 6.3924], [4.05555, 7.024419, 8.5232], [4.05555, 8.585401, 10.654]]}}, {"cell": "grain with one As", "site": "in place of one Ru, 12 neighbours at 2.66–2.74 Å and the next at 3.79", "energy_from_the_grain_eV": 0.0, "k_mesh": [5, 5, 5], "energy_eV": -564480.6128875182, "stress_GPa": [[-0.422, 0.0, -0.0], [0.0, -0.422, -0.0], [-0.0, -0.0, -0.5997]], "total_site_moment_bohr_magnetons": 0.0, "start_made_by": "relaxation in the learned potential PET-OMat", "start_angstrom": {"symbols": ["As", "Ru", "Ru", "Ru", "Ru", "Ru", "Ru", "Ru", "Ru", "Ru", "Ru", "Ru", "Ru", "Ru", "Ru", "Ru", "Ru", "Ru", "Ru", "Ru", "Ru", "Ru", "Ru", "Ru", "Ru", "Ru", "Ru", "Ru", "Ru", "Ru", "Ru", "Ru", "Ru", "Ru", "Ru", "Ru", "Ru", "Ru", "Ru", "Ru", "Ru", "Ru", "Ru", "Ru", "Ru", "Ru", "Ru", "Ru", "Ru", "Ru", "Ru", "Ru", "Ru", "Ru", "Ru", "Ru", "Ru", "Ru", "Ru", "Ru", "Ru", "Ru", "Ru", "Ru", "Ru", "Ru", "Ru", "Ru", "Ru", "Ru", "Ru", "Ru", "Ru", "Ru", "Ru", "Ru", "Ru", "Ru", "Ru", "Ru", "Ru", "Ru", "Ru", "Ru", "Ru", "Ru", "Ru", "Ru", "Ru", "Ru", "Ru", "Ru", "Ru", "Ru", "Ru", "Ru"], "cell": [[10.8148, 0.0, 0.0], [-5.4074, 9.365892, 0.0], [0.0, 0.0, 12.7848]], "positions": [[0.000944, 0.003896, 0.004883], [0.000944, 1.572248, 2.155987], [0.000944, 0.003896, 4.256255], [0.000944, 1.561935, 6.397283], [0.000944, 0.003896, 8.538312], [0.000944, 1.572248, 10.638579], [-1.378922, 2.372697, 0.004883], [-1.350749, 3.90893, 2.141887], [-1.352411, 2.346515, 4.270434], [-1.351179, 3.9074, 6.397283], [-1.352411, 2.346515, 8.524132], [-1.350749, 3.90893, 10.652679], [-2.697267, 4.690012, 0.004883], [-2.700444, 6.246671, 2.141887], [-2.702692, 4.686879, 4.267933], [-2.701984, 6.247064, 6.397283], [-2.702692, 4.686879, 8.526633], [-2.700444, 6.246671, 10.652679], [-4.044947, 6.990389, 0.004883], [-4.048223, 8.585612, 2.155987], [-4.054366, 7.026439, 4.270434], [-4.057155, 8.590769, 6.397283], [-4.054366, 7.026439, 8.524132], [-4.048223, 8.585612, 10.638579], [2.742318, 0.014495, 0.004883], [2.702403, 1.563585, 2.136142], [2.706389, 0.004627, 4.270434], [2.70354, 1.564241, 6.397283], [2.706389, 0.004627, 8.524132], [2.702403, 1.563585, 10.658424], [1.380809, 2.372697, 0.004883], [1.352637, 3.90893, 2.141887], [1.354299, 2.346515, 4.270434], [1.353067, 3.9074, 6.397283], [1.354299, 2.346515, 8.524132], [1.352637, 3.90893, 10.652679], [0.000944, 4.683761, 0.004883], [0.000944, 6.247824, 2.134661], [0.000944, 4.688991, 4.267942], [0.000944, 6.247824, 6.397283], [0.000944, 4.688991, 8.526624], [0.000944, 6.247824, 10.659905], [-1.353575, 7.029856, 0.004883], [-1.348751, 8.587872, 2.141887], [-1.349045, 7.027241, 4.267942], [-1.349861, 8.589009, 6.397283], [-1.349045, 7.027241, 8.526624], [-1.348751, 8.587872, 10.652679], [5.408344, -0.002442, 0.004883], [5.408344, 1.565932, 2.138713], [5.408344, 0.003823, 4.267933], [5.408344, 1.565723, 6.397283], [5.408344, 0.003823, 8.526633], [5.408344, 1.565932, 10.655853], [4.055809, 2.344974, 0.004883], [4.057406, 3.905825, 2.138713], [4.054909, 2.344454, 4.266586], [4.057225, 3.905929, 6.397283], [4.054909, 2.344454, 8.52798], [4.057406, 3.905825, 10.655853], [2.699155, 4.690012, 0.004883], [2.702332, 6.246671, 2.141887], [2.70458, 4.686879, 4.267933], [2.703872, 6.247064, 6.397283], [2.70458, 4.686879, 8.526633], [2.702332, 6.246671, 10.652679], [1.355463, 7.029856, 0.004883], [1.350639, 8.587872, 2.141887], [1.350933, 7.027241, 4.267942], [1.351749, 8.589009, 6.397283], [1.350933, 7.027241, 8.526624], [1.350639, 8.587872, 10.652679], [8.07437, 0.014495, 0.004883], [8.114285, 1.563585, 2.136142], [8.110299, 0.004627, 4.270434], [8.113148, 1.564241, 6.397283], [8.110299, 0.004627, 8.524132], [8.114285, 1.563585, 10.658424], [6.760879, 2.344974, 0.004883], [6.759282, 3.905825, 2.138713], [6.761779, 2.344454, 4.266586], [6.759462, 3.905929, 6.397283], [6.761779, 2.344454, 8.52798], [6.759282, 3.905825, 10.655853], [5.408344, 4.687633, 0.004883], [5.408344, 6.250412, 2.136142], [5.408344, 4.688673, 4.266586], [5.408344, 6.249099, 6.397283], [5.408344, 4.688673, 8.52798], [5.408344, 6.250412, 10.658424], [4.046835, 6.990389, 0.004883], [4.050111, 8.585612, 2.155987], [4.056254, 7.026439, 4.270434], [4.059043, 8.590769, 6.397283], [4.056254, 7.026439, 8.524132], [4.050111, 8.585612, 10.638579]]}, "relaxed_by_dft_angstrom": {"symbols": ["As", "Ru", "Ru", "Ru", "Ru", "Ru", "Ru", "Ru", "Ru", "Ru", "Ru", "Ru", "Ru", "Ru", "Ru", "Ru", "Ru", "Ru", "Ru", "Ru", "Ru", "Ru", "Ru", "Ru", "Ru", "Ru", "Ru", "Ru", "Ru", "Ru", "Ru", "Ru", "Ru", "Ru", "Ru", "Ru", "Ru", "Ru", "Ru", "Ru", "Ru", "Ru", "Ru", "Ru", "Ru", "Ru", "Ru", "Ru", "Ru", "Ru", "Ru", "Ru", "Ru", "Ru", "Ru", "Ru", "Ru", "Ru", "Ru", "Ru", "Ru", "Ru", "Ru", "Ru", "Ru", "Ru", "Ru", "Ru", "Ru", "Ru", "Ru", "Ru", "Ru", "Ru", "Ru", "Ru", "Ru", "Ru", "Ru", "Ru", "Ru", "Ru", "Ru", "Ru", "Ru", "Ru", "Ru", "Ru", "Ru", "Ru", "Ru", "Ru", "Ru", "Ru", "Ru", "Ru"], "cell": [[10.8148, 0.0, 0.0], [-5.4074, 9.365892, 0.0], [0.0, 0.0, 12.7848]], "positions": [[0.000944, 0.003896, 0.004883], [0.000944, 1.573024, 2.157053], [0.000944, 0.003896, 4.258907], [0.000944, 1.56352, 6.397283], [0.000944, 0.003896, 8.535659], [0.000944, 1.573024, 10.637513], [-1.379101, 2.368089, 0.004883], [-1.352777, 3.907543, 2.140296], [-1.354219, 2.34829, 4.27], [-1.352484, 3.90732, 6.397283], [-1.354219, 2.34829, 8.524566], [-1.352777, 3.907543, 10.65427], [-2.69993, 4.688474, 0.004883], [-2.70266, 6.245608, 2.140296], [-2.702571, 4.686949, 4.270355], [-2.702706, 6.245973, 6.397283], [-2.702571, 4.686949, 8.524211], [-2.70266, 6.245608, 10.65427], [-4.049028, 6.992538, 0.004883], [-4.047552, 8.585225, 2.157053], [-4.053733, 7.023986, 4.27], [-4.055782, 8.589976, 6.397283], [-4.053733, 7.023986, 8.524566], [-4.047552, 8.585225, 10.637513], [2.738417, 0.016954, 0.004883], [2.707893, 1.566754, 2.140253], [2.708829, 0.005305, 4.27], [2.702492, 1.563636, 6.397283], [2.708829, 0.005305, 8.524566], [2.707893, 1.566754, 10.654313], [1.380989, 2.368089, 0.004883], [1.354665, 3.907543, 2.140296], [1.356107, 2.34829, 4.27], [1.354372, 3.90732, 6.397283], [1.356107, 2.34829, 8.524566], [1.354665, 3.907543, 10.65427], [0.000944, 4.682883, 0.004883], [0.000944, 6.247824, 2.13634], [0.000944, 4.687114, 4.265559], [0.000944, 6.247824, 6.397283], [0.000944, 4.687114, 8.529007], [0.000944, 6.247824, 10.658226], [-1.354335, 7.030295, 0.004883], [-1.348938, 8.590322, 2.140296], [-1.350671, 7.02818, 4.265559], [-1.349278, 8.59018, 6.397283], [-1.350671, 7.02818, 8.529007], [-1.348938, 8.590322, 10.65427], [5.408344, 0.000633, 0.004883], [5.408344, 1.564827, 2.139617], [5.408344, 0.003683, 4.270355], [5.408344, 1.566217, 6.397283], [5.408344, 0.003683, 8.524211], [5.408344, 1.564827, 10.654949], [4.0537, 2.343756, 0.004883], [4.05645, 3.906377, 2.139617], [4.053475, 2.343626, 4.265902], [4.057653, 3.905682, 6.397283], [4.053475, 2.343626, 8.528664], [4.05645, 3.906377, 10.654949], [2.701818, 4.688474, 0.004883], [2.704548, 6.245608, 2.140296], [2.704459, 4.686949, 4.270355], [2.704594, 6.245973, 6.397283], [2.704459, 4.686949, 8.524211], [2.704548, 6.245608, 10.65427], [1.356223, 7.030295, 0.004883], [1.350826, 8.590322, 2.140296], [1.352559, 7.02818, 4.265559], [1.351166, 8.59018, 6.397283], [1.352559, 7.02818, 8.529007], [1.350826, 8.590322, 10.65427], [8.078271, 0.016954, 0.004883], [8.108795, 1.566754, 2.140253], [8.107859, 0.005305, 4.27], [8.114196, 1.563636, 6.397283], [8.107859, 0.005305, 8.524566], [8.108795, 1.566754, 10.654313], [6.762988, 2.343756, 0.004883], [6.760238, 3.906377, 2.139617], [6.763213, 2.343626, 4.265902], [6.759035, 3.905682, 6.397283], [6.763213, 2.343626, 8.528664], [6.760238, 3.906377, 10.654949], [5.408344, 4.690068, 0.004883], [5.408344, 6.244073, 2.140253], [5.408344, 4.690328, 4.265902], [5.408344, 6.250309, 6.397283], [5.408344, 4.690328, 8.528664], [5.408344, 6.244073, 10.654313], [4.050916, 6.992538, 0.004883], [4.04944, 8.585225, 2.157053], [4.055621, 7.023986, 4.27], [4.05767, 8.589976, 6.397283], [4.055621, 7.023986, 8.524566], [4.04944, 8.585225, 10.637513]]}}, {"cell": "clean Σ7(21-30) tilt boundary", "k_mesh": [4, 5, 2], "energy_eV": -518367.3519199305, "stress_GPa": [[-1.9468, 0.0, -0.1943], [0.0, -1.3993, 0.0], [-0.1943, 0.0, 0.2941]], "total_site_moment_bohr_magnetons": 0.0, "start_made_by": "relaxation in the learned potential PET-OMat", "start_angstrom": {"symbols": ["Ru", "Ru", "Ru", "Ru", "Ru", "Ru", "Ru", "Ru", "Ru", "Ru", "Ru", "Ru", "Ru", "Ru", "Ru", "Ru", "Ru", "Ru", "Ru", "Ru", "Ru", "Ru", "Ru", "Ru", "Ru", "Ru", "Ru", "Ru", "Ru", "Ru", "Ru", "Ru", "Ru", "Ru", "Ru", "Ru", "Ru", "Ru", "Ru", "Ru", "Ru", "Ru", "Ru", "Ru", "Ru", "Ru", "Ru", "Ru", "Ru", "Ru", "Ru", "Ru", "Ru", "Ru", "Ru", "Ru", "Ru", "Ru", "Ru", "Ru", "Ru", "Ru", "Ru", "Ru", "Ru", "Ru", "Ru", "Ru", "Ru", "Ru", "Ru", "Ru", "Ru", "Ru", "Ru", "Ru", "Ru", "Ru", "Ru", "Ru", "Ru", "Ru", "Ru", "Ru", "Ru", "Ru", "Ru", "Ru"], "cell": [[8.5232, 0.0, 0.0], [0.0, 7.153318, 0.0], [1.70464, 0.0, 19.963102]], "positions": [[2.776011, 2.467743, 15.39918], [4.81435, 0.773659, 15.719902], [2.808859, 4.809463, 16.422258], [4.910156, 3.308868, 16.615351], [2.728512, 0.270566, 17.133561], [4.891483, 5.930057, 17.470215], [2.756211, 2.788362, 18.078582], [4.881137, 1.284975, 18.338855], [2.767071, 5.379304, 18.95498], [4.892705, 3.832356, 19.229319], [2.755168, 0.773532, 19.828741], [3.191268, 6.391709, 0.158224], [1.053731, 3.332886, 0.757645], [3.179365, 1.785938, 1.031984], [1.065299, 5.880266, 1.648109], [3.190225, 4.376879, 1.908382], [1.054953, 1.235184, 2.516749], [3.217925, 6.894676, 2.853404], [1.03628, 3.856374, 3.371614], [3.137577, 2.355778, 3.564706], [1.132086, 6.391582, 4.267062], [3.170425, 4.697498, 4.587784], [1.891945, 6.044402, 14.569336], [4.115206, 4.350318, 14.248614], [1.859097, 1.232805, 13.546257], [4.0194, 6.885527, 13.353165], [1.939445, 3.847225, 12.834955], [4.038073, 2.353398, 12.4983], [1.911745, 6.365021, 11.889934], [4.048419, 4.861634, 11.62966], [1.900885, 1.802645, 11.013536], [4.036851, 0.255697, 10.739197], [1.912788, 4.350191, 10.139775], [4.033648, 2.81505, 9.847189], [1.909585, 6.909545, 9.247768], [4.045551, 5.362597, 8.973429], [1.898017, 2.303607, 8.357304], [4.034691, 0.800221, 8.097031], [1.908363, 4.811843, 7.488664], [4.006992, 3.318017, 7.15201], [1.927036, 0.279715, 6.6338], [4.087339, 5.932437, 6.440707], [1.83123, 2.814923, 5.738351], [4.054491, 1.120839, 5.417629], [7.037611, 2.467743, 15.39918], [9.07595, 0.773659, 15.719902], [7.070459, 4.809463, 16.422258], [9.171756, 3.308868, 16.615351], [6.990112, 0.270566, 17.133561], [9.153083, 5.930057, 17.470215], [7.017811, 2.788362, 18.078582], [9.142737, 1.284975, 18.338855], [7.028671, 5.379304, 18.95498], [9.154305, 3.832356, 19.229319], [7.016768, 0.773532, 19.828741], [7.452868, 6.391709, 0.158224], [5.315331, 3.332886, 0.757645], [7.440965, 1.785938, 1.031984], [5.326899, 5.880266, 1.648109], [7.451825, 4.376879, 1.908382], [5.316553, 1.235184, 2.516749], [7.479525, 6.894676, 2.853404], [5.29788, 3.856374, 3.371614], [7.399177, 2.355778, 3.564706], [5.393686, 6.391582, 4.267062], [7.432025, 4.697498, 4.587784], [6.153545, 6.044402, 14.569336], [8.376806, 4.350318, 14.248614], [6.120697, 1.232805, 13.546257], [8.281, 6.885527, 13.353165], [6.201045, 3.847225, 12.834955], [8.299673, 2.353398, 12.4983], [6.173345, 6.365021, 11.889934], [8.310019, 4.861634, 11.62966], [6.162485, 1.802645, 11.013536], [8.298451, 0.255697, 10.739197], [6.174388, 4.350191, 10.139775], [8.295248, 2.81505, 9.847189], [6.171185, 6.909545, 9.247768], [8.307151, 5.362597, 8.973429], [6.159617, 2.303607, 8.357304], [8.296291, 0.800221, 8.097031], [6.169963, 4.811843, 7.488664], [8.268592, 3.318017, 7.15201], [6.188636, 0.279715, 6.6338], [8.348939, 5.932437, 6.440707], [6.09283, 2.814923, 5.738351], [8.316091, 1.120839, 5.417629]]}, "relaxed_by_dft_angstrom": {"symbols": ["Ru", "Ru", "Ru", "Ru", "Ru", "Ru", "Ru", "Ru", "Ru", "Ru", "Ru", "Ru", "Ru", "Ru", "Ru", "Ru", "Ru", "Ru", "Ru", "Ru", "Ru", "Ru", "Ru", "Ru", "Ru", "Ru", "Ru", "Ru", "Ru", "Ru", "Ru", "Ru", "Ru", "Ru", "Ru", "Ru", "Ru", "Ru", "Ru", "Ru", "Ru", "Ru", "Ru", "Ru", "Ru", "Ru", "Ru", "Ru", "Ru", "Ru", "Ru", "Ru", "Ru", "Ru", "Ru", "Ru", "Ru", "Ru", "Ru", "Ru", "Ru", "Ru", "Ru", "Ru", "Ru", "Ru", "Ru", "Ru", "Ru", "Ru", "Ru", "Ru", "Ru", "Ru", "Ru", "Ru", "Ru", "Ru", "Ru", "Ru", "Ru", "Ru", "Ru", "Ru", "Ru", "Ru", "Ru", "Ru"], "cell": [[8.5232, 0.0, 0.0], [0.0, 7.153318, 0.0], [1.70464, 0.0, 19.963102]], "positions": [[2.792939, 2.470579, 15.385663], [4.820038, 0.774963, 15.722525], [2.79721, 4.809615, 16.422747], [4.915034, 3.316141, 16.624051], [2.727698, 0.266132, 17.116726], [4.895806, 5.927528, 17.459346], [2.752251, 2.7919, 18.072593], [4.882865, 1.288611, 18.333454], [2.772863, 5.387952, 18.953972], [4.893718, 3.840813, 19.221853], [2.755332, 0.76991, 19.826138], [3.191104, 6.395331, 0.160826], [1.052719, 3.324428, 0.765111], [3.173573, 1.777289, 1.032992], [1.063571, 5.87663, 1.65351], [3.194185, 4.373341, 1.914371], [1.05063, 1.237713, 2.527618], [3.218738, 6.89911, 2.870238], [1.031402, 3.849101, 3.362913], [3.149226, 2.355627, 3.564217], [1.126398, 6.390279, 4.264439], [3.153497, 4.694662, 4.601301], [1.875017, 6.047238, 14.582852], [4.109518, 4.351622, 14.24599], [1.870746, 1.232956, 13.545768], [4.014522, 6.8928, 13.344464], [1.940258, 3.842791, 12.851789], [4.03375, 2.350869, 12.509169], [1.915705, 6.368559, 11.895922], [4.046691, 4.86527, 11.635061], [1.895093, 1.811293, 11.014543], [4.035839, 0.264154, 10.746662], [1.912624, 4.346569, 10.142377], [4.033812, 2.818672, 9.844587], [1.910598, 6.901087, 9.240302], [4.051343, 5.353948, 8.972421], [1.899745, 2.299971, 8.351903], [4.030731, 0.796682, 8.091042], [1.912686, 4.814372, 7.477795], [4.006178, 3.322451, 7.135175], [1.931914, 0.272442, 6.6425], [4.07569, 5.932286, 6.441196], [1.836918, 2.81362, 5.740974], [4.071419, 1.118003, 5.404112], [7.054539, 2.470579, 15.385663], [9.081638, 0.774963, 15.722525], [7.05881, 4.809615, 16.422747], [9.176634, 3.316141, 16.624051], [6.989298, 0.266132, 17.116726], [9.157406, 5.927528, 17.459346], [7.013851, 2.7919, 18.072593], [9.144465, 1.288611, 18.333454], [7.034463, 5.387952, 18.953972], [9.155318, 3.840813, 19.221853], [7.016932, 0.76991, 19.826138], [7.452704, 6.395331, 0.160826], [5.314319, 3.324428, 0.765111], [7.435173, 1.777289, 1.032992], [5.325171, 5.87663, 1.65351], [7.455785, 4.373341, 1.914371], [5.31223, 1.237713, 2.527618], [7.480338, 6.89911, 2.870238], [5.293002, 3.849101, 3.362913], [7.410826, 2.355627, 3.564217], [5.387998, 6.390279, 4.264439], [7.415097, 4.694662, 4.601301], [6.136617, 6.047238, 14.582852], [8.371118, 4.351622, 14.24599], [6.132346, 1.232956, 13.545768], [8.276122, 6.8928, 13.344464], [6.201858, 3.842791, 12.851789], [8.29535, 2.350869, 12.509169], [6.177305, 6.368559, 11.895922], [8.308291, 4.86527, 11.635061], [6.156693, 1.811293, 11.014543], [8.297439, 0.264154, 10.746662], [6.174224, 4.346569, 10.142377], [8.295412, 2.818672, 9.844587], [6.172198, 6.901087, 9.240302], [8.312943, 5.353948, 8.972421], [6.161345, 2.299971, 8.351903], [8.292331, 0.796682, 8.091042], [6.174286, 4.814372, 7.477795], [8.267778, 3.322451, 7.135175], [6.193514, 0.272442, 6.6425], [8.33729, 5.932286, 6.441196], [6.098518, 2.81362, 5.740974], [8.333019, 1.118003, 5.404112]]}}, {"cell": "Σ7(21-30) tilt boundary with one As", "site": "in place of one Ru, 0.1 Å from site 1, 10 neighbours at 2.44–2.72 Å and the next at 3.50", "energy_from_the_grain_eV": -1.279, "k_mesh": [4, 5, 2], "energy_eV": -517341.8225287771, "stress_GPa": [[-2.1541, -0.0179, -0.1403], [-0.0179, -1.5926, -0.4041], [-0.1403, -0.4041, 0.7287]], "total_site_moment_bohr_magnetons": 0.0, "start_made_by": "relaxation in the learned potential PET-OMat", "start_angstrom": {"symbols": ["Ru", "Ru", "As", "Ru", "Ru", "Ru", "Ru", "Ru", "Ru", "Ru", "Ru", "Ru", "Ru", "Ru", "Ru", "Ru", "Ru", "Ru", "Ru", "Ru", "Ru", "Ru", "Ru", "Ru", "Ru", "Ru", "Ru", "Ru", "Ru", "Ru", "Ru", "Ru", "Ru", "Ru", "Ru", "Ru", "Ru", "Ru", "Ru", "Ru", "Ru", "Ru", "Ru", "Ru", "Ru", "Ru", "Ru", "Ru", "Ru", "Ru", "Ru", "Ru", "Ru", "Ru", "Ru", "Ru", "Ru", "Ru", "Ru", "Ru", "Ru", "Ru", "Ru", "Ru", "Ru", "Ru", "Ru", "Ru", "Ru", "Ru", "Ru", "Ru", "Ru", "Ru", "Ru", "Ru", "Ru", "Ru", "Ru", "Ru", "Ru", "Ru", "Ru", "Ru", "Ru", "Ru", "Ru", "Ru"], "cell": [[8.5232, 0.0, 0.0], [0.0, 7.153318, 0.0], [1.70464, 0.0, 19.963102]], "positions": [[2.78365, 2.48017, 15.332669], [4.831114, 0.802509, 15.721299], [2.855749, 4.823515, 16.51584], [4.951174, 3.322138, 16.633374], [2.727135, 0.329605, 17.087981], [4.917563, 5.947584, 17.439723], [2.760059, 2.785041, 18.088989], [4.895168, 1.305291, 18.334926], [2.77039, 5.397354, 18.973467], [4.905449, 3.854917, 19.21634], [2.759517, 0.788531, 19.810156], [3.198216, 6.4057, 0.156515], [1.058809, 3.339245, 0.756691], [3.178915, 1.788726, 1.033004], [1.068175, 5.888367, 1.63994], [3.199306, 4.382476, 1.91457], [1.056177, 1.247077, 2.527823], [3.221237, 6.907993, 2.867892], [1.035087, 3.858203, 3.363534], [3.152642, 2.362343, 3.568838], [1.128837, 6.399099, 4.264981], [3.154921, 4.700975, 4.60288], [1.856069, 6.051195, 14.67021], [4.104095, 4.346124, 14.26589], [1.873479, 1.200407, 13.558371], [4.008627, 6.874785, 13.368401], [1.933318, 3.827007, 12.872059], [4.026453, 2.339281, 12.523256], [1.90908, 6.348437, 11.919835], [4.037266, 4.850897, 11.647721], [1.887134, 1.801757, 11.033109], [4.027693, 0.254512, 10.766677], [1.907098, 4.336442, 10.151495], [4.026596, 2.809673, 9.854975], [1.905357, 6.892243, 9.256736], [4.045076, 5.346387, 8.983897], [1.894708, 2.29115, 8.36127], [4.024458, 0.788977, 8.103164], [1.909003, 4.808806, 7.491551], [4.002515, 3.315401, 7.147035], [1.926667, 0.267364, 6.651521], [4.071915, 5.926849, 6.44746], [1.835622, 2.814253, 5.74609], [4.064461, 1.11666, 5.414659], [7.058032, 2.481161, 15.381031], [9.053453, 0.795823, 15.727652], [7.063684, 4.81609, 16.421217], [9.180978, 3.343103, 16.607152], [6.992663, 0.279538, 17.120143], [9.159219, 5.949979, 17.417977], [7.030037, 2.806194, 18.074416], [9.141896, 1.309067, 18.331793], [7.047094, 5.402863, 18.950598], [9.155726, 3.855072, 19.217412], [7.02359, 0.782116, 19.828977], [7.455507, 6.411593, 0.1591], [5.319196, 3.3389, 0.761424], [7.440322, 1.791686, 1.03264], [5.330175, 5.887373, 1.651732], [7.459437, 4.3822, 1.913257], [5.317817, 1.247913, 2.530279], [7.485022, 6.908117, 2.867638], [5.296733, 3.856849, 3.364422], [7.417892, 2.363396, 3.568759], [5.389887, 6.399727, 4.266123], [7.417095, 4.701999, 4.602893], [6.129703, 6.052652, 14.593348], [8.350732, 4.353723, 14.238253], [6.131084, 1.224772, 13.547928], [8.274121, 6.880036, 13.358848], [6.184113, 3.835607, 12.860353], [8.287711, 2.340493, 12.525263], [6.171972, 6.357789, 11.906608], [8.301612, 4.849688, 11.642503], [6.149056, 1.8037, 11.02324], [8.292609, 0.253168, 10.761239], [6.166183, 4.338191, 10.150935], [8.289772, 2.809525, 9.855265], [6.165452, 6.893755, 9.251806], [8.306924, 5.347062, 8.981891], [6.156187, 2.291615, 8.35961], [8.287912, 0.788655, 8.102502], [6.169859, 4.808829, 7.488139], [8.264144, 3.315306, 7.14691], [6.188278, 0.26729, 6.650774], [8.335154, 5.926122, 6.447795], [6.097912, 2.813736, 5.745074], [8.326975, 1.115412, 5.413896]]}, "relaxed_by_dft_angstrom": {"symbols": ["Ru", "Ru", "As", "Ru", "Ru", "Ru", "Ru", "Ru", "Ru", "Ru", "Ru", "Ru", "Ru", "Ru", "Ru", "Ru", "Ru", "Ru", "Ru", "Ru", "Ru", "Ru", "Ru", "Ru", "Ru", "Ru", "Ru", "Ru", "Ru", "Ru", "Ru", "Ru", "Ru", "Ru", "Ru", "Ru", "Ru", "Ru", "Ru", "Ru", "Ru", "Ru", "Ru", "Ru", "Ru", "Ru", "Ru", "Ru", "Ru", "Ru", "Ru", "Ru", "Ru", "Ru", "Ru", "Ru", "Ru", "Ru", "Ru", "Ru", "Ru", "Ru", "Ru", "Ru", "Ru", "Ru", "Ru", "Ru", "Ru", "Ru", "Ru", "Ru", "Ru", "Ru", "Ru", "Ru", "Ru", "Ru", "Ru", "Ru", "Ru", "Ru", "Ru", "Ru", "Ru", "Ru", "Ru", "Ru"], "cell": [[8.5232, 0.0, 0.0], [0.0, 7.153318, 0.0], [1.70464, 0.0, 19.963102]], "positions": [[2.769397, 2.493196, 15.328156], [4.827542, 0.808447, 15.71301], [2.855368, 4.825054, 16.551335], [4.94254, 3.336447, 16.6304], [2.722274, 0.331669, 17.086903], [4.914968, 5.957667, 17.445836], [2.756222, 2.787815, 18.085121], [4.88249, 1.309044, 18.328095], [2.766791, 5.40087, 18.985233], [4.904968, 3.855485, 19.221997], [2.754187, 0.791965, 19.81191], [3.193316, 6.411654, 0.161079], [1.055896, 3.346336, 0.751314], [3.173372, 1.793542, 1.033045], [1.064872, 5.889132, 1.643607], [3.197202, 4.385714, 1.912561], [1.052238, 1.250652, 2.532623], [3.218761, 6.908606, 2.869249], [1.034872, 3.857929, 3.363628], [3.155883, 2.364429, 3.567419], [1.127494, 6.400741, 4.263526], [3.154606, 4.703096, 4.600059], [1.877061, 6.054998, 14.68846], [4.098062, 4.337383, 14.267669], [1.881827, 1.19078, 13.561347], [4.013082, 6.863925, 13.366869], [1.935355, 3.825624, 12.862143], [4.03269, 2.330599, 12.518699], [1.914498, 6.338723, 11.913083], [4.044645, 4.841572, 11.644105], [1.891318, 1.792443, 11.032094], [4.034531, 0.24712, 10.764804], [1.914466, 4.330337, 10.151843], [4.030297, 2.802443, 9.850104], [1.908492, 6.88925, 9.258338], [4.048426, 5.342042, 8.985274], [1.896334, 2.283425, 8.360151], [4.027704, 0.782994, 8.103966], [1.910546, 4.803055, 7.489657], [4.005848, 3.309325, 7.148], [1.926893, 0.261651, 6.652189], [4.078185, 5.92077, 6.448231], [1.837847, 2.811846, 5.745413], [4.059344, 1.113815, 5.418635], [7.035934, 2.492834, 15.387168], [9.058938, 0.811425, 15.722081], [7.063211, 4.841001, 16.41371], [9.164609, 3.360386, 16.60625], [6.989419, 0.293208, 17.115149], [9.145099, 5.959566, 17.421455], [7.026114, 2.815119, 18.079859], [9.144952, 1.313075, 18.324733], [7.043008, 5.406199, 18.95435], [9.142755, 3.855991, 19.220464], [7.020108, 0.788343, 19.824876], [7.450109, 6.415454, 0.168666], [5.31606, 3.338247, 0.761595], [7.438441, 1.796482, 1.031502], [5.325364, 5.889868, 1.655841], [7.457374, 4.387654, 1.912013], [5.314649, 1.250795, 2.523791], [7.481982, 6.907924, 2.868049], [5.295501, 3.859831, 3.365329], [7.414765, 2.365203, 3.567651], [5.387673, 6.404166, 4.263144], [7.418579, 4.703619, 4.598103], [6.132896, 6.051196, 14.584585], [8.368955, 4.353584, 14.232149], [6.137905, 1.223764, 13.545405], [8.280505, 6.865886, 13.361954], [6.18501, 3.833975, 12.870964], [8.296022, 2.333993, 12.523096], [6.177583, 6.34939, 11.90005], [8.308209, 4.843093, 11.63944], [6.151232, 1.797532, 11.022312], [8.297849, 0.246075, 10.761907], [6.17304, 4.333261, 10.149343], [8.292223, 2.801858, 9.85219], [6.169703, 6.889013, 9.251297], [8.31139, 5.342599, 8.981451], [6.159541, 2.285626, 8.357641], [8.291223, 0.782642, 8.102734], [6.171545, 4.803167, 7.49192], [8.267959, 3.311664, 7.148472], [6.188194, 0.265625, 6.649634], [8.336419, 5.921191, 6.448127], [6.098557, 2.814231, 5.745266], [8.325587, 1.11399, 5.412738]]}}, {"cell": "Σ7(21-30) tilt boundary with one As", "site": "in place of one Ru, 0.1 Å from site 2, 10 neighbours at 2.52–2.84 Å and the next at 3.62", "energy_from_the_grain_eV": -1.207, "k_mesh": [4, 5, 2], "energy_eV": -517341.75243126485, "stress_GPa": [[-2.4326, 0.1685, -0.662], [0.1685, -1.5981, -0.1902], [-0.662, -0.1902, 0.2465]], "total_site_moment_bohr_magnetons": 0.0, "start_made_by": "relaxation in the learned potential PET-OMat", "start_angstrom": {"symbols": ["Ru", "Ru", "Ru", "Ru", "Ru", "Ru", "Ru", "Ru", "Ru", "Ru", "Ru", "Ru", "Ru", "Ru", "Ru", "Ru", "Ru", "Ru", "Ru", "Ru", "Ru", "Ru", "Ru", "Ru", "Ru", "Ru", "Ru", "Ru", "Ru", "Ru", "Ru", "Ru", "Ru", "Ru", "Ru", "Ru", "Ru", "Ru", "Ru", "Ru", "Ru", "Ru", "As", "Ru", "Ru", "Ru", "Ru", "Ru", "Ru", "Ru", "Ru", "Ru", "Ru", "Ru", "Ru", "Ru", "Ru", "Ru", "Ru", "Ru", "Ru", "Ru", "Ru", "Ru", "Ru", "Ru", "Ru", "Ru", "Ru", "Ru", "Ru", "Ru", "Ru", "Ru", "Ru", "Ru", "Ru", "Ru", "Ru", "Ru", "Ru", "Ru", "Ru", "Ru", "Ru", "Ru", "Ru", "Ru"], "cell": [[8.5232, 0.0, 0.0], [0.0, 7.153318, 0.0], [1.70464, 0.0, 19.963102]], "positions": [[2.777623, 2.475985, 15.397134], [4.80802, 0.771951, 15.723652], [2.777538, 4.809577, 16.428128], [4.895699, 3.314775, 16.637419], [2.707758, 0.268193, 17.122637], [4.872988, 5.926813, 17.470315], [2.72832, 2.790898, 18.083838], [4.856897, 1.286399, 18.344515], [2.744649, 5.385466, 18.96013], [4.865488, 3.839413, 19.234691], [2.728015, 0.768428, 19.832774], [3.159237, 6.390886, 0.172736], [1.02107, 3.32352, 0.770764], [3.143713, 1.775339, 1.055498], [1.026459, 5.864192, 1.660731], [3.159275, 4.365094, 1.935451], [1.012654, 1.231829, 2.527118], [3.181815, 6.88868, 2.88625], [0.976281, 3.856063, 3.348858], [3.095663, 2.352121, 3.600479], [1.083847, 6.388729, 4.256732], [3.103977, 4.742169, 4.643766], [1.896674, 6.057895, 14.580134], [4.123375, 4.352081, 14.258772], [1.891662, 1.240606, 13.54775], [4.037205, 6.8992, 13.344342], [1.963153, 3.852929, 12.858435], [4.058806, 2.35806, 12.508979], [1.943746, 6.377457, 11.895874], [4.075817, 4.87034, 11.64091], [1.926511, 1.825887, 11.003505], [4.066959, 0.271846, 10.745348], [1.944632, 4.351138, 10.14665], [4.072198, 2.82718, 9.848832], [1.945153, 6.892576, 9.230469], [4.098283, 5.358601, 8.985949], [1.939594, 2.293765, 8.389595], [4.072929, 0.804024, 8.080754], [1.957505, 4.894955, 7.489039], [4.037374, 3.338721, 7.125147], [1.96825, 0.262619, 6.628998], [4.132641, 5.932423, 6.468171], [1.846753, 2.760201, 5.796181], [4.139764, 1.098857, 5.359761], [7.037787, 2.475285, 15.39943], [9.06944, 0.772109, 15.722431], [7.038016, 4.809121, 16.42825], [9.157924, 3.314615, 16.634149], [6.96842, 0.267601, 17.12352], [9.134646, 5.927029, 17.466723], [6.988454, 2.789993, 18.084312], [9.118287, 1.286309, 18.340624], [7.005088, 5.385073, 18.960696], [9.125687, 3.83974, 19.22888], [6.983034, 0.765574, 19.833901], [7.421285, 6.393754, 0.166758], [5.278833, 3.320047, 0.777936], [7.39956, 1.773585, 1.035412], [5.288976, 5.868425, 1.660684], [7.411786, 4.369062, 1.917576], [5.273059, 1.229502, 2.54212], [7.440556, 6.904643, 2.870647], [5.24739, 3.84131, 3.383182], [7.363249, 2.359185, 3.558186], [5.360799, 6.364865, 4.263186], [7.378068, 4.701423, 4.60936], [6.158198, 6.05907, 14.581757], [8.384496, 4.351361, 14.258309], [6.153503, 1.242211, 13.548986], [8.299425, 6.898531, 13.344647], [6.225326, 3.851635, 12.858702], [8.322225, 2.358394, 12.506733], [6.20492, 6.376289, 11.897796], [8.337633, 4.871453, 11.639368], [6.187836, 1.817111, 11.015881], [8.328326, 0.272617, 10.748054], [6.207823, 4.351634, 10.152515], [8.32632, 2.827659, 9.84582], [6.207523, 6.91337, 9.241872], [8.342655, 5.36214, 8.977714], [6.197086, 2.309982, 8.349238], [8.330304, 0.809695, 8.088809], [6.217814, 4.816953, 7.479173], [8.314616, 3.348622, 7.113677], [6.235128, 0.271719, 6.642057], [8.355029, 5.949401, 6.445907], [6.120806, 2.809737, 5.753134], [8.33557, 1.13764, 5.410317]]}, "relaxed_by_dft_angstrom": {"symbols": ["Ru", "Ru", "Ru", "Ru", "Ru", "Ru", "Ru", "Ru", "Ru", "Ru", "Ru", "Ru", "Ru", "Ru", "Ru", "Ru", "Ru", "Ru", "Ru", "Ru", "Ru", "Ru", "Ru", "Ru", "Ru", "Ru", "Ru", "Ru", "Ru", "Ru", "Ru", "Ru", "Ru", "Ru", "Ru", "Ru", "Ru", "Ru", "Ru", "Ru", "Ru", "Ru", "As", "Ru", "Ru", "Ru", "Ru", "Ru", "Ru", "Ru", "Ru", "Ru", "Ru", "Ru", "Ru", "Ru", "Ru", "Ru", "Ru", "Ru", "Ru", "Ru", "Ru", "Ru", "Ru", "Ru", "Ru", "Ru", "Ru", "Ru", "Ru", "Ru", "Ru", "Ru", "Ru", "Ru", "Ru", "Ru", "Ru", "Ru", "Ru", "Ru", "Ru", "Ru", "Ru", "Ru", "Ru", "Ru"], "cell": [[8.5232, 0.0, 0.0], [0.0, 7.153318, 0.0], [1.70464, 0.0, 19.963102]], "positions": [[2.776831, 2.473655, 15.399203], [4.809853, 0.767605, 15.726465], [2.776133, 4.808541, 16.429175], [4.895907, 3.31318, 16.636407], [2.708972, 0.264951, 17.121236], [4.873795, 5.926098, 17.473116], [2.730357, 2.789232, 18.084763], [4.857934, 1.284825, 18.341219], [2.747523, 5.385872, 18.959974], [4.864863, 3.839218, 19.234432], [2.728222, 0.767911, 19.834776], [3.163575, 6.387856, 0.171414], [1.021953, 3.318768, 0.769568], [3.148541, 1.774004, 1.054023], [1.027936, 5.856389, 1.660055], [3.163573, 4.366396, 1.940689], [1.021199, 1.222678, 2.507234], [3.183307, 6.883861, 2.876832], [0.978924, 3.843148, 3.359134], [3.0775, 2.350217, 3.591176], [1.089949, 6.383393, 4.2544], [3.114328, 4.741067, 4.649141], [1.898643, 6.058653, 14.576781], [4.123978, 4.353134, 14.259355], [1.887152, 1.243209, 13.547434], [4.03719, 6.899798, 13.346434], [1.9622, 3.85399, 12.852857], [4.058829, 2.360345, 12.51264], [1.942409, 6.381136, 11.895056], [4.073771, 4.873907, 11.642031], [1.923815, 1.826, 11.008117], [4.064129, 0.273781, 10.744778], [1.945396, 4.351641, 10.143373], [4.07019, 2.823104, 9.854992], [1.942662, 6.899778, 9.220868], [4.093261, 5.367259, 8.983771], [1.931202, 2.303155, 8.39932], [4.079764, 0.808085, 8.088147], [1.957793, 4.889891, 7.48563], [4.047989, 3.33745, 7.14025], [1.963433, 0.286852, 6.613408], [4.129833, 5.941644, 6.466806], [1.844704, 2.745095, 5.80493], [4.129493, 1.109378, 5.363924], [7.035986, 2.476849, 15.401314], [9.068252, 0.768388, 15.724045], [7.037564, 4.810886, 16.429181], [9.157233, 3.312081, 16.632788], [6.972267, 0.26683, 17.12714], [9.136042, 5.925655, 17.468832], [6.990416, 2.788263, 18.086037], [9.120481, 1.284259, 18.33782], [7.008649, 5.38441, 18.960827], [9.126108, 3.835553, 19.228442], [6.982973, 0.76221, 19.831246], [7.42479, 6.391276, 0.167497], [5.278336, 3.318658, 0.776831], [7.398963, 1.770934, 1.031494], [5.291407, 5.865061, 1.660991], [7.415259, 4.366725, 1.915955], [5.272347, 1.228226, 2.542962], [7.440937, 6.902163, 2.871943], [5.25643, 3.837347, 3.387113], [7.360033, 2.35079, 3.549324], [5.361705, 6.370944, 4.265774], [7.400875, 4.706644, 4.594537], [6.160631, 6.057354, 14.57837], [8.387121, 4.349591, 14.256551], [6.155105, 1.241339, 13.550319], [8.300782, 6.89623, 13.344139], [6.222838, 3.852526, 12.857229], [8.319819, 2.36252, 12.503261], [6.203985, 6.376116, 11.895312], [8.337239, 4.874602, 11.637769], [6.185513, 1.818403, 11.023003], [8.326681, 0.275941, 10.74802], [6.20709, 4.35559, 10.149219], [8.323006, 2.827041, 9.851864], [6.205897, 6.917099, 9.242768], [8.348371, 5.365531, 8.975351], [6.187684, 2.310856, 8.353162], [8.330089, 0.812855, 8.092363], [6.212914, 4.8217, 7.488329], [8.311355, 3.356041, 7.117798], [6.221763, 0.274996, 6.648512], [8.362545, 5.943072, 6.444773], [6.125641, 2.826212, 5.754636], [8.306736, 1.127441, 5.405465]]}}, {"cell": "Σ7(21-30) tilt boundary with one As", "site": "in place of one Ru, 0.2 Å from site 3, 9 neighbours at 2.41–2.77 Å and the next at 3.34", "energy_from_the_grain_eV": -0.977, "k_mesh": [4, 5, 2], "energy_eV": -517341.5151768319, "stress_GPa": [[-2.3201, 0.2054, -0.0293], [0.2054, -1.4126, 0.5971], [-0.0293, 0.5971, -0.6023]], "total_site_moment_bohr_magnetons": 0.0, "start_made_by": "relaxation in the learned potential PET-OMat", "start_angstrom": {"symbols": ["Ru", "Ru", "Ru", "Ru", "Ru", "Ru", "Ru", "Ru", "Ru", "Ru", "Ru", "Ru", "Ru", "Ru", "Ru", "Ru", "Ru", "Ru", "Ru", "Ru", "Ru", "Ru", "Ru", "Ru", "Ru", "Ru", "Ru", "Ru", "Ru", "Ru", "Ru", "Ru", "Ru", "Ru", "Ru", "Ru", "Ru", "Ru", "Ru", "Ru", "Ru", "Ru", "Ru", "Ru", "Ru", "Ru", "Ru", "Ru", "Ru", "Ru", "Ru", "Ru", "Ru", "Ru", "Ru", "Ru", "Ru", "Ru", "Ru", "Ru", "Ru", "Ru", "Ru", "Ru", "Ru", "As", "Ru", "Ru", "Ru", "Ru", "Ru", "Ru", "Ru", "Ru", "Ru", "Ru", "Ru", "Ru", "Ru", "Ru", "Ru", "Ru", "Ru", "Ru", "Ru", "Ru", "Ru", "Ru"], "cell": [[8.5232, 0.0, 0.0], [0.0, 7.153318, 0.0], [1.70464, 0.0, 19.963102]], "positions": [[2.789188, 2.482759, 15.391099], [4.820295, 0.790387, 15.723527], [2.803828, 4.824927, 16.428963], [4.914772, 3.333294, 16.629667], [2.728757, 0.286432, 17.119334], [4.898618, 5.948803, 17.460223], [2.752546, 2.814141, 18.076335], [4.883618, 1.311124, 18.334525], [2.775581, 5.41328, 18.954054], [4.893337, 3.865795, 19.22361], [2.759134, 0.79366, 19.823896], [3.193088, 6.418417, 0.165584], [1.057389, 3.353052, 0.769909], [3.174562, 1.806352, 1.032549], [1.068823, 5.907601, 1.649551], [3.18636, 4.397045, 1.922457], [1.063174, 1.276233, 2.518625], [3.225529, 6.933002, 2.874115], [1.020957, 3.887384, 3.389825], [3.146654, 2.38206, 3.584888], [1.154581, 6.436837, 4.243356], [3.147341, 4.718126, 4.610984], [1.866463, 6.039444, 14.593976], [4.110227, 4.345729, 14.251845], [1.876442, 1.217374, 13.555487], [4.01147, 6.878655, 13.356237], [1.939541, 3.824306, 12.864992], [4.03462, 2.333754, 12.525107], [1.914723, 6.348608, 11.907744], [4.04594, 4.84431, 11.648328], [1.895938, 1.789831, 11.029028], [4.035675, 0.24321, 10.762019], [1.912755, 4.320356, 10.154871], [4.034482, 2.796405, 9.858898], [1.908285, 6.874223, 9.255565], [4.045095, 5.33426, 8.994397], [1.90616, 2.261872, 8.365862], [4.027439, 0.769767, 8.107991], [1.916822, 4.785876, 7.488593], [4.019212, 3.298129, 7.147992], [1.92041, 0.225661, 6.649605], [4.092616, 5.912511, 6.457911], [1.844236, 2.796392, 5.761339], [4.052939, 1.123168, 5.438853], [7.050452, 2.483134, 15.391024], [9.08264, 0.790671, 15.7231], [7.065527, 4.824565, 16.428737], [9.177445, 3.334047, 16.628017], [6.989819, 0.286453, 17.118906], [9.159918, 5.949147, 17.455963], [7.013897, 2.813115, 18.073922], [9.145481, 1.312584, 18.332074], [7.033314, 5.412422, 18.953134], [9.156447, 3.865372, 19.230445], [7.014684, 0.794744, 19.82405], [7.451594, 6.420504, 0.156987], [5.307689, 3.352214, 0.762761], [7.435847, 1.804336, 1.027107], [5.318642, 5.89897, 1.657167], [7.454237, 4.395244, 1.867618], [5.302569, 1.275649, 2.520316], [7.484135, 6.982247, 2.827945], [5.270769, 3.871954, 3.352911], [7.413482, 2.341879, 3.577087], [5.372814, 6.431071, 4.263034], [7.36528, 4.822069, 4.458257], [6.127929, 6.03998, 14.594905], [8.372335, 4.345713, 14.251285], [6.137337, 1.217705, 13.555793], [8.273308, 6.877768, 13.355161], [6.202653, 3.824569, 12.866431], [8.296597, 2.332428, 12.526018], [6.177234, 6.348569, 11.909418], [8.309595, 4.843797, 11.644606], [6.157006, 1.791746, 11.029922], [8.297368, 0.24287, 10.761397], [6.174645, 4.324563, 10.160456], [8.297824, 2.786446, 9.855644], [6.173036, 6.874613, 9.25653], [8.315497, 5.327676, 8.983424], [6.160442, 2.267683, 8.368902], [8.293995, 0.744802, 8.097477], [6.169722, 4.781948, 7.536893], [8.284131, 3.286934, 7.20779], [6.181269, 0.270512, 6.659887], [8.304956, 5.865721, 6.414066], [6.172223, 2.796647, 5.735228], [8.333482, 1.103724, 5.430115]]}, "relaxed_by_dft_angstrom": {"symbols": ["Ru", "Ru", "Ru", "Ru", "Ru", "Ru", "Ru", "Ru", "Ru", "Ru", "Ru", "Ru", "Ru", "Ru", "Ru", "Ru", "Ru", "Ru", "Ru", "Ru", "Ru", "Ru", "Ru", "Ru", "Ru", "Ru", "Ru", "Ru", "Ru", "Ru", "Ru", "Ru", "Ru", "Ru", "Ru", "Ru", "Ru", "Ru", "Ru", "Ru", "Ru", "Ru", "Ru", "Ru", "Ru", "Ru", "Ru", "Ru", "Ru", "Ru", "Ru", "Ru", "Ru", "Ru", "Ru", "Ru", "Ru", "Ru", "Ru", "Ru", "Ru", "Ru", "Ru", "Ru", "Ru", "As", "Ru", "Ru", "Ru", "Ru", "Ru", "Ru", "Ru", "Ru", "Ru", "Ru", "Ru", "Ru", "Ru", "Ru", "Ru", "Ru", "Ru", "Ru", "Ru", "Ru", "Ru", "Ru"], "cell": [[8.5232, 0.0, 0.0], [0.0, 7.153318, 0.0], [1.70464, 0.0, 19.963102]], "positions": [[2.787518, 2.48196, 15.393], [4.820001, 0.789854, 15.723918], [2.810275, 4.826433, 16.4305], [4.915976, 3.331968, 16.625147], [2.730762, 0.288129, 17.121357], [4.900955, 5.949898, 17.460398], [2.756657, 2.814475, 18.077859], [4.887689, 1.312863, 18.332871], [2.778706, 5.415829, 18.954223], [4.898927, 3.865951, 19.222736], [2.767241, 0.792439, 19.823782], [3.199798, 6.420537, 0.162395], [1.064889, 3.354527, 0.765671], [3.177003, 1.811056, 1.035859], [1.082938, 5.908651, 1.64279], [3.194943, 4.401285, 1.909878], [1.068442, 1.270134, 2.521649], [3.237009, 6.937315, 2.882025], [1.04465, 3.872592, 3.385243], [3.172635, 2.390174, 3.586508], [1.155251, 6.431417, 4.238988], [3.15057, 4.725239, 4.608434], [1.86301, 6.035142, 14.595078], [4.107594, 4.344748, 14.250641], [1.875423, 1.212525, 13.556357], [4.009585, 6.875281, 13.357168], [1.935329, 3.824027, 12.867815], [4.028958, 2.334435, 12.527059], [1.909634, 6.34625, 11.907259], [4.040321, 4.844541, 11.649672], [1.885791, 1.786877, 11.032267], [4.032622, 0.24404, 10.762876], [1.907507, 4.31763, 10.154673], [4.025984, 2.794448, 9.859868], [1.90355, 6.869583, 9.260536], [4.037049, 5.330287, 9.001327], [1.898266, 2.259033, 8.369709], [4.017948, 0.767353, 8.107837], [1.903614, 4.777615, 7.489292], [4.013068, 3.299245, 7.151079], [1.909191, 0.216308, 6.654825], [4.094427, 5.896924, 6.46694], [1.841688, 2.788307, 5.758613], [4.024016, 1.107078, 5.454583], [7.049583, 2.482827, 15.391336], [9.085431, 0.794434, 15.722488], [7.066928, 4.826109, 16.42959], [9.17857, 3.333899, 16.62455], [6.992657, 0.287492, 17.116717], [9.161926, 5.950219, 17.447702], [7.016108, 2.813745, 18.074678], [9.148819, 1.315774, 18.333448], [7.0392, 5.414368, 18.951133], [9.163553, 3.868021, 19.225852], [7.018806, 0.79811, 19.820999], [7.457327, 6.421581, 0.153984], [5.318792, 3.356421, 0.758563], [7.442321, 1.811677, 1.022912], [5.316118, 5.899127, 1.651607], [7.462681, 4.394635, 1.856676], [5.319985, 1.278711, 2.508873], [7.482144, 6.979711, 2.811132], [5.278992, 3.885476, 3.362559], [7.41072, 2.340884, 3.587611], [5.381022, 6.442532, 4.2695], [7.41128, 4.841398, 4.408123], [6.128222, 6.038353, 14.593801], [8.371124, 4.345933, 14.250386], [6.131261, 1.215785, 13.556829], [8.271053, 6.878052, 13.355164], [6.198931, 3.824843, 12.873295], [8.292243, 2.33121, 12.534721], [6.173917, 6.34743, 11.909287], [8.302497, 4.844058, 11.647023], [6.150215, 1.789984, 11.03312], [8.293198, 0.241456, 10.761224], [6.167741, 4.322669, 10.162449], [8.290902, 2.785593, 9.857848], [6.162644, 6.873383, 9.255831], [8.308821, 5.328582, 8.978985], [6.153518, 2.266488, 8.368888], [8.284462, 0.745113, 8.096807], [6.155284, 4.773167, 7.560297], [8.281509, 3.282472, 7.235246], [6.169363, 0.270635, 6.656697], [8.285086, 5.866625, 6.411301], [6.175686, 2.814802, 5.725083], [8.330842, 1.115169, 5.440609]]}}, {"cell": "clean (11-22) twin boundary", "k_mesh": [5, 5, 2], "energy_eV": -471251.61963105586, "stress_GPa": [[1.8758, 0.0, -0.0], [0.0, 1.0378, 0.0626], [-0.0, 0.0626, -0.0302]], "total_site_moment_bohr_magnetons": 0.0, "start_made_by": "relaxation in the learned potential PET-OMat", "start_angstrom": {"symbols": ["Ru", "Ru", "Ru", "Ru", "Ru", "Ru", "Ru", "Ru", "Ru", "Ru", "Ru", "Ru", "Ru", "Ru", "Ru", "Ru", "Ru", "Ru", "Ru", "Ru", "Ru", "Ru", "Ru", "Ru", "Ru", "Ru", "Ru", "Ru", "Ru", "Ru", "Ru", "Ru", "Ru", "Ru", "Ru", "Ru", "Ru", "Ru", "Ru", "Ru", "Ru", "Ru", "Ru", "Ru", "Ru", "Ru", "Ru", "Ru", "Ru", "Ru", "Ru", "Ru", "Ru", "Ru", "Ru", "Ru", "Ru", "Ru", "Ru", "Ru", "Ru", "Ru", "Ru", "Ru", "Ru", "Ru", "Ru", "Ru", "Ru", "Ru", "Ru", "Ru", "Ru", "Ru", "Ru", "Ru", "Ru", "Ru", "Ru", "Ru"], "cell": [[4.682946, 5.046903, -0.0], [-4.682946, 5.046903, -0.0], [0.0, -1.429956, 23.09771]], "positions": [[1.936356, 5.600171, 18.012226], [-1.932537, 3.076719, 18.012226], [-0.398132, -0.16113, 19.093845], [0.40195, 2.362321, 19.093845], [1.94678, 4.169196, 20.263036], [-1.942961, 1.645745, 20.263036], [-0.384989, 3.447389, 21.38852], [0.388808, 0.923937, 21.38852], [-2.73082, 2.715819, 22.542495], [2.734638, 5.239271, 22.542495], [-0.389347, 8.474634, 0.574299], [0.393165, 5.951182, 0.574299], [1.956483, 2.696162, 1.728274], [-1.952665, 5.219613, 1.728274], [-0.394693, 7.021257, 2.853759], [-4.284434, 4.497806, 2.853759], [-2.739604, 6.30468, 4.02295], [2.743423, 3.781229, 4.02295], [-0.405117, 5.590282, 5.104569], [0.408935, 8.113734, 5.104569], [-0.401537, 6.307587, 16.762403], [0.405355, 3.784136, 16.762403], [1.936608, 5.595296, 15.511534], [2.750156, 3.071845, 15.511534], [-0.398147, 4.881123, 14.43096], [0.401965, 2.357672, 14.43096], [1.9464, 4.161735, 13.259635], [-1.942581, 1.638284, 13.259635], [-0.386938, 3.440941, 12.138965], [0.390757, 5.964393, 12.138965], [1.954535, 2.702609, 10.977829], [2.73223, 5.22606, 10.977829], [-0.395073, 1.981815, 9.85716], [0.398891, 4.505266, 9.85716], [1.943326, 6.30933, 8.685835], [2.743438, 3.785878, 8.685835], [-0.404865, 5.595157, 7.605261], [0.408683, 3.071705, 7.605261], [1.939936, 4.882866, 6.354392], [-1.936118, 7.406317, 6.354392], [-2.74659, 5.600171, 18.012226], [2.750408, 3.076719, 18.012226], [-0.398132, 4.885773, 19.093845], [0.40195, 7.409224, 19.093845], [-2.736166, 4.169196, 20.263036], [-1.942961, 6.692647, 20.263036], [4.297956, 3.447389, 21.38852], [0.388808, 5.97084, 21.38852], [1.952126, 2.715819, 22.542495], [-1.948308, 5.239271, 22.542495], [-0.389347, 3.427731, 0.574299], [0.393165, 0.904279, 0.574299], [1.956483, 7.743064, 1.728274], [2.730281, 5.219613, 1.728274], [-0.394693, 1.974354, 2.853759], [0.398511, 4.497806, 2.853759], [1.943341, 6.30468, 4.02295], [-1.939523, 3.781229, 4.02295], [-0.405117, 0.54338, 5.104569], [0.408935, 3.066831, 5.104569], [-0.401537, 1.260684, 16.762403], [-4.277591, 3.784136, 16.762403], [-2.746338, 5.595296, 15.511534], [-1.93279, 3.071845, 15.511534], [-0.398147, -0.16578, 14.43096], [0.401965, 7.404574, 14.43096], [-2.736546, 4.161735, 13.259635], [-1.942581, 6.685187, 13.259635], [-0.386938, 8.487844, 12.138965], [0.390757, 0.91749, 12.138965], [-2.728411, 2.702609, 10.977829], [-1.950716, 5.22606, 10.977829], [-0.395073, 7.028718, 9.85716], [-4.284054, 4.505266, 9.85716], [-2.73962, 6.30933, 8.685835], [-1.939508, 3.785878, 8.685835], [-0.404865, 0.548254, 7.605261], [0.408683, 8.118608, 7.605261], [-2.743009, 4.882866, 6.354392], [-1.936118, 2.359414, 6.354392]]}, "relaxed_by_dft_angstrom": {"symbols": ["Ru", "Ru", "Ru", "Ru", "Ru", "Ru", "Ru", "Ru", "Ru", "Ru", "Ru", "Ru", "Ru", "Ru", "Ru", "Ru", "Ru", "Ru", "Ru", "Ru", "Ru", "Ru", "Ru", "Ru", "Ru", "Ru", "Ru", "Ru", "Ru", "Ru", "Ru", "Ru", "Ru", "Ru", "Ru", "Ru", "Ru", "Ru", "Ru", "Ru", "Ru", "Ru", "Ru", "Ru", "Ru", "Ru", "Ru", "Ru", "Ru", "Ru", "Ru", "Ru", "Ru", "Ru", "Ru", "Ru", "Ru", "Ru", "Ru", "Ru", "Ru", "Ru", "Ru", "Ru", "Ru", "Ru", "Ru", "Ru", "Ru", "Ru", "Ru", "Ru", "Ru", "Ru", "Ru", "Ru", "Ru", "Ru", "Ru", "Ru"], "cell": [[4.682946, 5.046903, 0.0], [-4.682946, 5.046903, 0.0], [0.0, -1.429956, 23.09771]], "positions": [[1.939258, 5.599033, 18.01309], [-1.93544, 3.075581, 18.01309], [-0.406529, -0.155664, 19.085657], [0.410347, 2.367787, 19.085657], [1.948109, 4.169616, 20.267463], [-1.94429, 1.646165, 20.267463], [-0.388038, 3.449269, 21.385978], [0.391856, 0.925818, 21.385978], [-2.73107, 2.711311, 22.546359], [2.734889, 5.234763, 22.546359], [-0.389597, 8.479142, 0.570435], [0.393416, 5.95569, 0.570435], [1.953435, 2.694281, 1.730817], [-1.949617, 5.217732, 1.730817], [-0.393364, 7.020837, 2.849332], [-4.285763, 4.497385, 2.849332], [-2.748002, 6.299214, 4.031138], [2.75182, 3.775763, 4.031138], [-0.402215, 5.59142, 5.103704], [0.406033, 8.114872, 5.103704], [-0.407131, 6.328487, 16.761617], [0.41095, 3.805036, 16.761617], [1.941139, 5.592477, 15.512982], [2.745625, 3.069026, 15.512982], [-0.407214, 4.881771, 14.439165], [0.411032, 2.35832, 14.439165], [1.949992, 4.158378, 13.253565], [-1.946174, 1.634926, 13.253565], [-0.389799, 3.446224, 12.144681], [0.393618, 5.969675, 12.144681], [1.951674, 2.697327, 10.972114], [2.735091, 5.220778, 10.972114], [-0.391481, 1.985172, 9.86323], [0.395299, 4.508624, 9.86323], [1.934259, 6.308682, 8.67763], [2.752505, 3.78523, 8.67763], [-0.400334, 5.597976, 7.603812], [0.404152, 3.074524, 7.603812], [1.934342, 4.861966, 6.355178], [-1.930523, 7.385417, 6.355178], [-2.743688, 5.599033, 18.01309], [2.747506, 3.075581, 18.01309], [-0.406529, 4.891239, 19.085657], [0.410347, 7.41469, 19.085657], [-2.734837, 4.169616, 20.267463], [-1.94429, 6.693068, 20.267463], [4.294908, 3.449269, 21.385978], [0.391856, 5.972721, 21.385978], [1.951876, 2.711311, 22.546359], [-1.948057, 5.234763, 22.546359], [-0.389597, 3.432239, 0.570435], [0.393416, 0.908787, 0.570435], [1.953435, 7.741184, 1.730817], [2.733329, 5.217732, 1.730817], [-0.393364, 1.973934, 2.849332], [0.397183, 4.497385, 2.849332], [1.934944, 6.299214, 4.031138], [-1.931126, 3.775763, 4.031138], [-0.402215, 0.544517, 5.103704], [0.406033, 3.067969, 5.103704], [-0.407131, 1.281584, 16.761617], [-4.271996, 3.805036, 16.761617], [-2.741807, 5.592477, 15.512982], [-1.937321, 3.069026, 15.512982], [-0.407214, -0.165132, 14.439165], [0.411032, 7.405223, 14.439165], [-2.732954, 4.158378, 13.253565], [-1.946174, 6.681829, 13.253565], [-0.389799, 8.493127, 12.144681], [0.393618, 0.922772, 12.144681], [-2.731272, 2.697327, 10.972114], [-1.947855, 5.220778, 10.972114], [-0.391481, 7.032075, 9.86323], [-4.287647, 4.508624, 9.86323], [-2.748687, 6.308682, 8.67763], [-1.930441, 3.78523, 8.67763], [-0.400334, 0.551073, 7.603812], [0.404152, 8.121427, 7.603812], [-2.748604, 4.861966, 6.355178], [-1.930523, 2.338514, 6.355178]]}}, {"cell": "(11-22) twin boundary with one As", "site": "in place of one Ru, 0.0 Å from site 1, with like sites only 2.50 Å apart, 11 neighbours at 2.50–2.84 Å and the next at 3.63", "energy_from_the_grain_eV": -0.536, "k_mesh": [5, 5, 2], "energy_eV": -470225.34955103014, "stress_GPa": [[1.5738, 0.0949, -0.0741], [0.0949, 0.6004, 0.0771], [-0.0741, 0.0771, -0.2183]], "total_site_moment_bohr_magnetons": 0.0, "start_made_by": "relaxation in the learned potential PET-OMat", "start_angstrom": {"symbols": ["Ru", "Ru", "Ru", "Ru", "Ru", "Ru", "Ru", "Ru", "Ru", "Ru", "Ru", "Ru", "Ru", "Ru", "Ru", "Ru", "Ru", "Ru", "Ru", "Ru", "Ru", "Ru", "Ru", "Ru", "Ru", "Ru", "Ru", "Ru", "Ru", "Ru", "Ru", "Ru", "Ru", "Ru", "Ru", "Ru", "Ru", "Ru", "Ru", "Ru", "Ru", "Ru", "Ru", "Ru", "Ru", "Ru", "Ru", "Ru", "Ru", "Ru", "Ru", "Ru", "Ru", "Ru", "Ru", "Ru", "Ru", "Ru", "Ru", "Ru", "Ru", "Ru", "Ru", "Ru", "Ru", "Ru", "Ru", "Ru", "Ru", "Ru", "Ru", "Ru", "Ru", "Ru", "Ru", "Ru", "As", "Ru", "Ru", "Ru"], "cell": [[4.682946, 5.046903, 0.0], [-4.682946, 5.046903, 0.0], [0.0, -1.429956, 23.09771]], "positions": [[1.941815, 5.599773, 18.018875], [-1.932105, 3.076646, 18.018219], [-0.404104, -0.154643, 19.091927], [0.412783, 2.368008, 19.090506], [1.949564, 4.169392, 20.272761], [-1.942924, 1.646424, 20.272568], [-0.387547, 3.449151, 21.390375], [0.392161, 0.925197, 21.392465], [-2.730021, 2.710487, 22.551974], [2.734488, 5.233088, 22.551046], [-0.389626, 8.477553, 0.576973], [0.392055, 5.953237, 0.575446], [1.95525, 2.69191, 1.734969], [-1.951631, 5.216221, 1.73554], [-0.393091, 7.016282, 2.854819], [-4.290714, 4.494104, 2.864958], [-2.749829, 6.295861, 4.038771], [2.754194, 3.772968, 4.035056], [-0.408438, 5.587561, 5.102019], [0.417554, 8.107065, 5.105183], [-0.402893, 6.331083, 16.76724], [0.415058, 3.80607, 16.766041], [1.946658, 5.594353, 15.51867], [2.751028, 3.072256, 15.518267], [-0.40259, 4.886473, 14.444387], [0.415699, 2.362722, 14.445375], [1.956835, 4.162526, 13.257262], [-1.940196, 1.636411, 13.260521], [-0.378249, 3.445696, 12.140307], [0.399991, 5.972921, 12.149355], [1.960922, 2.700208, 10.971099], [2.743232, 5.226832, 10.972163], [-0.398063, 2.019753, 9.907548], [0.409962, 4.518629, 9.86884], [1.931245, 6.328601, 8.688567], [2.762534, 3.789121, 8.665429], [-0.395144, 5.603772, 7.608656], [0.401144, 3.095398, 7.602125], [1.897071, 4.844335, 6.31059], [-1.926259, 7.387442, 6.359995], [-2.741285, 5.599824, 18.018598], [2.751013, 3.076747, 18.018053], [-0.404092, 4.892197, 19.091812], [0.412536, 7.414891, 19.09057], [-2.733563, 4.169414, 20.27281], [-1.942974, 6.693102, 20.27251], [4.29557, 3.448614, 21.391728], [0.39272, 5.972391, 21.3916], [1.951897, 2.709787, 22.551289], [-1.947559, 5.234266, 22.550611], [-0.390548, 3.428082, 0.577551], [0.393304, 0.907083, 0.577059], [1.949915, 7.742746, 1.733708], [2.732185, 5.216489, 1.733333], [-0.393379, 1.96249, 2.861516], [0.397638, 4.490573, 2.850219], [1.942635, 6.290104, 4.037341], [-1.932859, 3.771389, 4.016398], [-0.40322, 0.533689, 5.149233], [0.394246, 3.067647, 5.104006], [-0.403224, 1.283363, 16.767749], [-4.267611, 3.806777, 16.766638], [-2.735614, 5.596685, 15.51775], [-1.93117, 3.072149, 15.518], [-0.400264, -0.16203, 14.443183], [0.417258, 7.407376, 14.446419], [-2.724781, 4.161784, 13.261467], [-1.939345, 6.687895, 13.253416], [-0.384694, 8.497831, 12.154297], [0.403758, 0.922346, 12.155929], [-2.725012, 2.701131, 10.979299], [-1.938934, 5.22377, 10.979907], [-0.388928, 7.040709, 9.850027], [-4.27732, 4.500148, 9.876507], [-2.703989, 6.32184, 8.686763], [-1.922024, 3.797292, 8.677763], [-0.376831, 0.597117, 7.644684], [0.436299, 8.110317, 7.613871], [-2.719056, 4.868488, 6.338084], [-1.943611, 2.346751, 6.344966]]}, "relaxed_by_dft_angstrom": {"symbols": ["Ru", "Ru", "Ru", "Ru", "Ru", "Ru", "Ru", "Ru", "Ru", "Ru", "Ru", "Ru", "Ru", "Ru", "Ru", "Ru", "Ru", "Ru", "Ru", "Ru", "Ru", "Ru", "Ru", "Ru", "Ru", "Ru", "Ru", "Ru", "Ru", "Ru", "Ru", "Ru", "Ru", "Ru", "Ru", "Ru", "Ru", "Ru", "Ru", "Ru", "Ru", "Ru", "Ru", "Ru", "Ru", "Ru", "Ru", "Ru", "Ru", "Ru", "Ru", "Ru", "Ru", "Ru", "Ru", "Ru", "Ru", "Ru", "Ru", "Ru", "Ru", "Ru", "Ru", "Ru", "Ru", "Ru", "Ru", "Ru", "Ru", "Ru", "Ru", "Ru", "Ru", "Ru", "Ru", "Ru", "As", "Ru", "Ru", "Ru"], "cell": [[4.682946, 5.046903, 0.0], [-4.682946, 5.046903, 0.0], [0.0, -1.429956, 23.09771]], "positions": [[1.943925, 5.598588, 18.017004], [-1.932261, 3.076157, 18.019346], [-0.403749, -0.15494, 19.09178], [0.413745, 2.368506, 19.091306], [1.952193, 4.169674, 20.272346], [-1.943772, 1.646917, 20.271669], [-0.385825, 3.450401, 21.388164], [0.393539, 0.926373, 21.392164], [-2.728469, 2.712301, 22.55203], [2.736224, 5.233328, 22.550117], [-0.387033, 8.479444, 0.574264], [0.393833, 5.9556, 0.575588], [1.958338, 2.693697, 1.731154], [-1.949196, 5.218594, 1.731666], [-0.39391, 7.020238, 2.853228], [-4.288009, 4.497789, 2.867245], [-2.739121, 6.303994, 4.032322], [2.753304, 3.774463, 4.025069], [-0.40795, 5.580675, 5.099329], [0.419905, 8.104503, 5.105233], [-0.401653, 6.330655, 16.767246], [0.412491, 3.806401, 16.768628], [1.946091, 5.592591, 15.520045], [2.750191, 3.070764, 15.517076], [-0.403849, 4.882178, 14.446438], [0.414608, 2.360562, 14.445807], [1.953487, 4.155233, 13.260736], [-1.939755, 1.629814, 13.264024], [-0.378818, 3.445419, 12.132204], [0.396906, 5.968568, 12.149936], [1.95884, 2.69501, 10.977276], [2.738744, 5.229319, 10.982328], [-0.406295, 2.009667, 9.90999], [0.409498, 4.517247, 9.870427], [1.937537, 6.321537, 8.699254], [2.76151, 3.777142, 8.672768], [-0.394715, 5.595839, 7.603257], [0.398597, 3.096108, 7.594547], [1.916262, 4.85752, 6.312439], [-1.914127, 7.395109, 6.359124], [-2.740324, 5.599253, 18.017023], [2.750777, 3.076087, 18.017482], [-0.403723, 4.890799, 19.092882], [0.412819, 7.414013, 19.090587], [-2.732022, 4.1709, 20.27281], [-1.943061, 6.69294, 20.271745], [4.297793, 3.450145, 21.391546], [0.394986, 5.972979, 21.391235], [1.95234, 2.711064, 22.550116], [-1.945395, 5.235123, 22.548923], [-0.388696, 3.427533, 0.574271], [0.395408, 0.908415, 0.578677], [1.951513, 7.746436, 1.732274], [2.733955, 5.217044, 1.733613], [-0.392707, 1.964168, 2.858647], [0.398544, 4.493361, 2.849236], [1.941063, 6.296566, 4.036457], [-1.931382, 3.772634, 4.013071], [-0.414251, 0.5375, 5.140563], [0.395578, 3.073437, 5.103323], [-0.402166, 1.282884, 16.767716], [-4.268764, 3.805094, 16.769839], [-2.737499, 5.593882, 15.517576], [-1.93233, 3.071597, 15.518192], [-0.402578, -0.159479, 14.443873], [0.415694, 7.407001, 14.449758], [-2.725498, 4.159453, 13.261672], [-1.941956, 6.688893, 13.253437], [-0.387997, 8.490815, 12.158907], [0.402642, 0.915561, 12.162046], [-2.725822, 2.694637, 10.989191], [-1.9406, 5.22177, 10.981161], [-0.388435, 7.036149, 9.843843], [-4.285062, 4.496915, 9.878842], [-2.704635, 6.326621, 8.688884], [-1.926935, 3.80053, 8.678178], [-0.379673, 0.589022, 7.637151], [0.443156, 8.099047, 7.625138], [-2.734615, 4.888512, 6.330121], [-1.954498, 2.371868, 6.34897]]}}, {"cell": "(11-22) twin boundary with one As", "site": "in place of one Ru, 0.1 Å from site 3, with like sites only 2.65 Å apart, 12 neighbours at 2.58–2.87 Å and the next at 3.70", "energy_from_the_grain_eV": -0.377, "k_mesh": [5, 5, 2], "energy_eV": -470225.189807935, "stress_GPa": [[1.2815, -0.0871, 0.0097], [-0.0871, 0.5922, 0.0579], [0.0097, 0.0579, -0.2466]], "total_site_moment_bohr_magnetons": 0.0, "start_made_by": "relaxation in the learned potential PET-OMat", "start_angstrom": {"symbols": ["Ru", "Ru", "Ru", "Ru", "Ru", "Ru", "Ru", "Ru", "Ru", "Ru", "Ru", "Ru", "Ru", "Ru", "Ru", "Ru", "Ru", "Ru", "Ru", "Ru", "Ru", "Ru", "Ru", "Ru", "Ru", "Ru", "Ru", "Ru", "Ru", "Ru", "Ru", "Ru", "Ru", "Ru", "Ru", "Ru", "Ru", "Ru", "Ru", "Ru", "Ru", "Ru", "Ru", "Ru", "Ru", "Ru", "Ru", "Ru", "Ru", "Ru", "Ru", "Ru", "Ru", "Ru", "Ru", "Ru", "Ru", "Ru", "Ru", "Ru", "Ru", "As", "Ru", "Ru", "Ru", "Ru", "Ru", "Ru", "Ru", "Ru", "Ru", "Ru", "Ru", "Ru", "Ru", "Ru", "Ru", "Ru", "Ru", "Ru"], "cell": [[4.682946, 5.046903, 0.0], [-4.682946, 5.046903, 0.0], [0.0, -1.429956, 23.09771]], "positions": [[1.945758, 5.597957, 18.025136], [-1.903898, 3.075109, 18.04051], [-0.40625, -0.147456, 19.083818], [0.416611, 2.370267, 19.082223], [1.950503, 4.174147, 20.281853], [-1.9391, 1.648151, 20.278054], [-0.384072, 3.454822, 21.395712], [0.394846, 0.929987, 21.393495], [-2.726579, 2.71756, 22.556601], [2.73669, 5.239551, 22.558118], [-0.385896, 8.483749, 0.577], [0.397563, 5.960597, 0.577493], [1.956605, 2.698023, 1.738076], [-1.946269, 5.222246, 1.737889], [-0.390305, 7.024927, 2.854964], [-4.282809, 4.501205, 2.855204], [-2.745125, 6.302894, 4.03647], [2.754856, 3.779458, 4.036821], [-0.398151, 5.595122, 5.108653], [0.408447, 8.118337, 5.108786], [-0.399503, 6.34127, 16.765969], [0.401933, 3.815439, 16.765735], [1.947565, 5.589646, 15.511826], [2.684317, 3.056813, 15.514397], [-0.399999, 4.892589, 14.439869], [0.415858, 2.356926, 14.451942], [1.951402, 4.159951, 13.249086], [-1.942015, 1.633488, 13.252856], [-0.386425, 3.448982, 12.144863], [0.39461, 5.977952, 12.155063], [1.953476, 2.696345, 10.976751], [2.73635, 5.223051, 10.97072], [-0.388255, 1.988087, 9.865841], [0.398752, 4.510348, 9.866087], [1.936905, 6.310651, 8.68036], [2.754815, 3.786827, 8.680691], [-0.397103, 5.600302, 7.608504], [0.407225, 3.076388, 7.60704], [1.937677, 4.864434, 6.359047], [-1.927614, 7.386977, 6.35953], [-2.731153, 5.612495, 18.033022], [2.689042, 3.066363, 18.021085], [-0.398397, 4.905029, 19.094723], [0.423281, 7.404647, 19.123178], [-2.727234, 4.171453, 20.271359], [-1.941741, 6.69809, 20.277708], [4.294969, 3.45832, 21.398046], [0.393559, 5.984158, 21.385562], [1.954349, 2.712564, 22.551305], [-1.945339, 5.238527, 22.552834], [-0.386181, 3.437458, 0.577376], [0.396392, 0.913806, 0.576399], [1.956278, 7.74561, 1.737976], [2.735405, 5.221529, 1.73743], [-0.390509, 1.977465, 2.855396], [0.400042, 4.500543, 2.855383], [1.937767, 6.302754, 4.036792], [-1.928256, 3.779694, 4.037146], [-0.398394, 0.548026, 5.108388], [0.408357, 3.071339, 5.108751], [-0.405682, 1.295653, 16.766565], [-4.183701, 3.704771, 16.763168], [-2.729561, 5.603989, 15.50371], [-1.907809, 3.065557, 15.496541], [-0.407196, -0.161851, 14.452805], [0.422723, 7.391088, 14.409608], [-2.726226, 4.157432, 13.259556], [-1.94447, 6.683401, 13.252231], [-0.390486, 8.499909, 12.142593], [0.395798, 0.923816, 12.147784], [-2.727282, 2.701604, 10.971755], [-1.945524, 5.221744, 10.97584], [-0.388027, 7.03449, 9.866227], [-4.285339, 4.51047, 9.867227], [-2.745635, 6.310145, 8.680338], [-1.926988, 3.787293, 8.680399], [-0.39729, 0.553108, 7.608094], [0.407108, 8.123795, 7.607213], [-2.745356, 4.864536, 6.359648], [-1.927785, 2.340217, 6.359352]]}, "relaxed_by_dft_angstrom": {"symbols": ["Ru", "Ru", "Ru", "Ru", "Ru", "Ru", "Ru", "Ru", "Ru", "Ru", "Ru", "Ru", "Ru", "Ru", "Ru", "Ru", "Ru", "Ru", "Ru", "Ru", "Ru", "Ru", "Ru", "Ru", "Ru", "Ru", "Ru", "Ru", "Ru", "Ru", "Ru", "Ru", "Ru", "Ru", "Ru", "Ru", "Ru", "Ru", "Ru", "Ru", "Ru", "Ru", "Ru", "Ru", "Ru", "Ru", "Ru", "Ru", "Ru", "Ru", "Ru", "Ru", "Ru", "Ru", "Ru", "Ru", "Ru", "Ru", "Ru", "Ru", "Ru", "As", "Ru", "Ru", "Ru", "Ru", "Ru", "Ru", "Ru", "Ru", "Ru", "Ru", "Ru", "Ru", "Ru", "Ru", "Ru", "Ru", "Ru", "Ru"], "cell": [[4.682946, 5.046903, 0.0], [-4.682946, 5.046903, 0.0], [0.0, -1.429956, 23.09771]], "positions": [[1.942721, 5.597673, 18.016567], [-1.908136, 3.07337, 18.040894], [-0.403297, -0.150225, 19.072665], [0.415769, 2.364542, 19.074277], [1.952226, 4.172859, 20.27553], [-1.945016, 1.647542, 20.276568], [-0.384145, 3.452025, 21.393585], [0.394021, 0.926905, 21.392856], [-2.726433, 2.721892, 22.555824], [2.736598, 5.239313, 22.553122], [-0.385685, 8.482644, 0.578204], [0.396972, 5.960174, 0.579019], [1.956774, 2.697348, 1.735533], [-1.946725, 5.222403, 1.736537], [-0.389722, 7.025339, 2.855166], [-4.283634, 4.501069, 2.854872], [-2.745352, 6.299884, 4.033819], [2.753214, 3.778144, 4.035685], [-0.399718, 5.593339, 5.111433], [0.408302, 8.117406, 5.109292], [-0.386835, 6.345536, 16.766867], [0.385275, 3.820234, 16.76619], [1.945423, 5.589591, 15.518534], [2.688728, 3.068788, 15.519805], [-0.40019, 4.8853, 14.434726], [0.416368, 2.354659, 14.46024], [1.953501, 4.159685, 13.254379], [-1.945081, 1.633909, 13.253331], [-0.386166, 3.446691, 12.147187], [0.395842, 5.975631, 12.160249], [1.952241, 2.695922, 10.980042], [2.735979, 5.224655, 10.975408], [-0.389824, 1.988379, 9.864939], [0.398693, 4.512238, 9.866812], [1.93658, 6.30877, 8.683233], [2.756304, 3.78875, 8.682797], [-0.398844, 5.598862, 7.608663], [0.406048, 3.075854, 7.608345], [1.93795, 4.863922, 6.360281], [-1.928856, 7.388044, 6.359896], [-2.720283, 5.609281, 18.038647], [2.690062, 3.077596, 18.01528], [-0.398504, 4.896426, 19.099783], [0.417694, 7.397745, 19.125305], [-2.72609, 4.16882, 20.276437], [-1.944474, 6.699119, 20.275581], [4.296795, 3.458249, 21.401226], [0.393421, 5.981535, 21.379207], [1.951662, 2.712177, 22.548536], [-1.945959, 5.244443, 22.550386], [-0.387443, 3.43668, 0.578777], [0.396671, 0.909735, 0.575512], [1.956072, 7.743106, 1.735137], [2.736363, 5.222025, 1.737162], [-0.390162, 1.97717, 2.854541], [0.399018, 4.499035, 2.855971], [1.937212, 6.302979, 4.035923], [-1.927662, 3.779784, 4.0375], [-0.400069, 0.54762, 5.108524], [0.409135, 3.069138, 5.108795], [-0.39708, 1.303196, 16.767016], [-4.180693, 3.724378, 16.769564], [-2.718981, 5.600505, 15.496256], [-1.910595, 3.064387, 15.494284], [-0.40417, -0.160692, 14.464125], [0.419739, 7.386948, 14.408215], [-2.723869, 4.155663, 13.253425], [-1.945838, 6.686647, 13.254337], [-0.388992, 8.499453, 12.138086], [0.395188, 0.921728, 12.146827], [-2.727033, 2.708177, 10.971902], [-1.945034, 5.230227, 10.97788], [-0.387039, 7.035143, 9.865546], [-4.285148, 4.509515, 9.867944], [-2.74564, 6.310572, 8.682698], [-1.92837, 3.78694, 8.682085], [-0.3976, 0.55137, 7.606426], [0.407246, 8.122309, 7.608338], [-2.745186, 4.864677, 6.360052], [-1.929326, 2.341283, 6.356954]]}}, {"cell": "(11-22) twin boundary with one As", "site": "in place of one Ru, 0.0 Å from site 2, with like sites only 2.65 Å apart, 12 neighbours at 2.62–2.76 Å and the next at 3.73", "energy_from_the_grain_eV": -0.071, "k_mesh": [5, 5, 2], "energy_eV": -470224.8822857878, "stress_GPa": [[1.647, 0.0501, -0.0216], [0.0501, 0.7228, 0.2424], [-0.0216, 0.2424, -0.657]], "total_site_moment_bohr_magnetons": 0.0, "start_made_by": "relaxation in the learned potential PET-OMat", "start_angstrom": {"symbols": ["Ru", "Ru", "Ru", "Ru", "Ru", "Ru", "Ru", "Ru", "Ru", "Ru", "Ru", "Ru", "Ru", "Ru", "Ru", "Ru", "Ru", "Ru", "Ru", "Ru", "Ru", "Ru", "Ru", "Ru", "Ru", "Ru", "Ru", "Ru", "Ru", "Ru", "Ru", "Ru", "Ru", "Ru", "Ru", "Ru", "Ru", "Ru", "Ru", "Ru", "Ru", "Ru", "Ru", "Ru", "Ru", "Ru", "Ru", "Ru", "Ru", "Ru", "Ru", "Ru", "Ru", "Ru", "Ru", "Ru", "Ru", "Ru", "Ru", "Ru", "Ru", "Ru", "Ru", "Ru", "As", "Ru", "Ru", "Ru", "Ru", "Ru", "Ru", "Ru", "Ru", "Ru", "Ru", "Ru", "Ru", "Ru", "Ru", "Ru"], "cell": [[4.682946, 5.046903, 0.0], [-4.682946, 5.046903, 0.0], [0.0, -1.429956, 23.09771]], "positions": [[1.951654, 5.598836, 18.024172], [-1.929439, 3.08495, 18.027099], [-0.406821, -0.152353, 19.10282], [0.411616, 2.367152, 19.094621], [1.952136, 4.169416, 20.274836], [-1.942037, 1.651559, 20.278519], [-0.383484, 3.452726, 21.394897], [0.39519, 0.92845, 21.396574], [-2.726819, 2.713562, 22.55501], [2.739017, 5.236666, 22.553754], [-0.38519, 8.481596, 0.57787], [0.397386, 5.95724, 0.577998], [1.957276, 2.697063, 1.737214], [-1.945774, 5.220319, 1.737183], [-0.389624, 7.023292, 2.854908], [-4.281717, 4.499584, 2.854104], [-2.744474, 6.301769, 4.035474], [2.75551, 3.778656, 4.035208], [-0.397287, 5.594227, 5.106215], [0.409602, 8.117331, 5.10709], [-0.410958, 6.327061, 16.738287], [0.412951, 3.803775, 16.776142], [1.911841, 5.610355, 15.542305], [2.744207, 3.062459, 15.502156], [-0.403521, 4.888096, 14.4439], [0.42032, 2.380452, 14.440058], [1.923572, 4.141941, 13.223339], [-1.94531, 1.636963, 13.249917], [-0.393139, 3.44732, 12.162578], [0.39409, 5.973225, 12.143792], [1.956839, 2.700591, 10.96626], [2.737981, 5.221421, 10.975428], [-0.390363, 1.988036, 9.857186], [0.397166, 4.511721, 9.86354], [1.938328, 6.310209, 8.678095], [2.755559, 3.788755, 8.675023], [-0.397087, 5.599504, 7.605769], [0.408155, 3.077551, 7.603933], [1.938344, 4.864509, 6.356977], [-1.926092, 7.386309, 6.357741], [-2.746165, 5.603131, 18.028448], [2.763459, 3.078077, 18.013016], [-0.400786, 4.8934, 19.103089], [0.413856, 7.421216, 19.088887], [-2.730069, 4.174913, 20.279458], [-1.938799, 6.695657, 20.274428], [4.299238, 3.449616, 21.397242], [0.397524, 5.974198, 21.396662], [1.956179, 2.713665, 22.553734], [-1.943952, 5.238443, 22.555074], [-0.385889, 3.434162, 0.578482], [0.397737, 0.911193, 0.577983], [1.957406, 7.743515, 1.737256], [2.737366, 5.219986, 1.737142], [-0.389338, 1.976423, 2.854568], [0.401144, 4.500024, 2.853938], [1.938814, 6.30189, 4.035065], [-1.927114, 3.778461, 4.03549], [-0.397446, 0.547192, 5.105944], [0.40901, 3.070699, 5.107243], [-0.402826, 1.293647, 16.814919], [-4.250459, 3.774718, 16.821832], [-2.719298, 5.581758, 15.527883], [-1.930711, 3.064683, 15.508116], [-0.396942, -0.15925, 14.460297], [0.412135, 7.400296, 14.451896], [-2.696219, 4.153474, 13.241728], [-1.949407, 6.677373, 13.256191], [-0.403106, 8.479077, 12.114263], [0.401346, 0.938347, 12.126161], [-2.729015, 2.699144, 10.971173], [-1.943037, 5.222325, 10.963848], [-0.385347, 7.042667, 9.871054], [-4.281781, 4.51497, 9.857458], [-2.744215, 6.310735, 8.671741], [-1.926532, 3.783711, 8.681277], [-0.39593, 0.553375, 7.604965], [0.407938, 8.122106, 7.604152], [-2.744078, 4.863542, 6.3569], [-1.927404, 2.339287, 6.356578]]}, "relaxed_by_dft_angstrom": {"symbols": ["Ru", "Ru", "Ru", "Ru", "Ru", "Ru", "Ru", "Ru", "Ru", "Ru", "Ru", "Ru", "Ru", "Ru", "Ru", "Ru", "Ru", "Ru", "Ru", "Ru", "Ru", "Ru", "Ru", "Ru", "Ru", "Ru", "Ru", "Ru", "Ru", "Ru", "Ru", "Ru", "Ru", "Ru", "Ru", "Ru", "Ru", "Ru", "Ru", "Ru", "Ru", "Ru", "Ru", "Ru", "Ru", "Ru", "Ru", "Ru", "Ru", "Ru", "Ru", "Ru", "Ru", "Ru", "Ru", "Ru", "Ru", "Ru", "Ru", "Ru", "Ru", "Ru", "Ru", "Ru", "As", "Ru", "Ru", "Ru", "Ru", "Ru", "Ru", "Ru", "Ru", "Ru", "Ru", "Ru", "Ru", "Ru", "Ru", "Ru"], "cell": [[4.682946, 5.046903, 0.0], [-4.682946, 5.046903, 0.0], [0.0, -1.429956, 23.09771]], "positions": [[1.953171, 5.596059, 18.033598], [-1.929929, 3.081867, 18.031624], [-0.405708, -0.158889, 19.098119], [0.4076, 2.362117, 19.085544], [1.950382, 4.160701, 20.274366], [-1.942612, 1.646644, 20.283691], [-0.382542, 3.451577, 21.394115], [0.396396, 0.924432, 21.393008], [-2.727053, 2.709811, 22.553715], [2.737891, 5.235294, 22.553338], [-0.385815, 8.479874, 0.576666], [0.397647, 5.956699, 0.577664], [1.956614, 2.696448, 1.73728], [-1.945976, 5.21883, 1.73707], [-0.38893, 7.023681, 2.856522], [-4.28258, 4.500446, 2.853191], [-2.744312, 6.302288, 4.035302], [2.755537, 3.778553, 4.032414], [-0.397015, 5.596519, 5.10718], [0.409579, 8.120686, 5.107225], [-0.406985, 6.322959, 16.736639], [0.418981, 3.799285, 16.774877], [1.916365, 5.61747, 15.548449], [2.745511, 3.048093, 15.498133], [-0.404874, 4.882958, 14.446387], [0.417856, 2.379613, 14.435846], [1.934294, 4.153708, 13.229454], [-1.935365, 1.64782, 13.243022], [-0.383766, 3.440582, 12.165107], [0.394923, 5.973285, 12.138006], [1.956077, 2.712961, 10.96433], [2.736657, 5.223045, 10.969336], [-0.393351, 1.995739, 9.855056], [0.396678, 4.518118, 9.862706], [1.937199, 6.318011, 8.678213], [2.75561, 3.796153, 8.671842], [-0.401278, 5.601405, 7.607476], [0.408369, 3.079455, 7.601886], [1.938826, 4.866399, 6.354565], [-1.926944, 7.38861, 6.35875], [-2.740646, 5.596505, 18.026716], [2.759649, 3.066729, 18.020035], [-0.400621, 4.890955, 19.108378], [0.415296, 7.4213, 19.087401], [-2.729096, 4.170484, 20.282094], [-1.939727, 6.68822, 20.275921], [4.298563, 3.44988, 21.397967], [0.397929, 5.970588, 21.397677], [1.956118, 2.71157, 22.553737], [-1.944344, 5.236677, 22.556352], [-0.386247, 3.433064, 0.578269], [0.397527, 0.90944, 0.578016], [1.956634, 7.743378, 1.737453], [2.736731, 5.21847, 1.738117], [-0.388629, 1.976794, 2.854238], [0.400099, 4.49974, 2.853992], [1.937949, 6.301639, 4.035337], [-1.927021, 3.77883, 4.035064], [-0.399771, 0.547651, 5.104668], [0.407671, 3.071704, 5.107755], [-0.399163, 1.286292, 16.80698], [-4.270634, 3.776658, 16.81379], [-2.72724, 5.582881, 15.525604], [-1.929797, 3.071405, 15.523249], [-0.393126, -0.159533, 14.458309], [0.412511, 7.391404, 14.457575], [-2.702256, 4.161866, 13.249853], [-1.946958, 6.675062, 13.253111], [-0.395086, 8.486587, 12.11787], [0.39693, 0.941677, 12.11755], [-2.729629, 2.705895, 10.968572], [-1.940885, 5.22585, 10.969393], [-0.386329, 7.04199, 9.877737], [-4.283255, 4.521511, 9.852842], [-2.744067, 6.31372, 8.673489], [-1.925514, 3.782462, 8.686311], [-0.395277, 0.552461, 7.602887], [0.404636, 8.124146, 7.600455], [-2.743785, 4.866277, 6.359235], [-1.929376, 2.34261, 6.357864]]}}, {"cell": "clean Σ7(0001) twist boundary", "k_mesh": [5, 5, 1], "energy_eV": -494812.4085025816, "stress_GPa": [[0.6578, 0.0154, 0.0758], [0.0154, 0.58, 0.4806], [0.0758, 0.4806, -0.583]], "total_site_moment_bohr_magnetons": 0.0, "start_made_by": "relaxation in the learned potential PET-OMat", "start_angstrom": {"symbols": ["Ru", "Ru", "Ru", "Ru", "Ru", "Ru", "Ru", "Ru", "Ru", "Ru", "Ru", "Ru", "Ru", "Ru", "Ru", "Ru", "Ru", "Ru", "Ru", "Ru", "Ru", "Ru", "Ru", "Ru", "Ru", "Ru", "Ru", "Ru", "Ru", "Ru", "Ru", "Ru", "Ru", "Ru", "Ru", "Ru", "Ru", "Ru", "Ru", "Ru", "Ru", "Ru", "Ru", "Ru", "Ru", "Ru", "Ru", "Ru", "Ru", "Ru", "Ru", "Ru", "Ru", "Ru", "Ru", "Ru", "Ru", "Ru", "Ru", "Ru", "Ru", "Ru", "Ru", "Ru", "Ru", "Ru", "Ru", "Ru", "Ru", "Ru", "Ru", "Ru", "Ru", "Ru", "Ru", "Ru", "Ru", "Ru", "Ru", "Ru", "Ru", "Ru", "Ru", "Ru"], "cell": [[6.75925, 2.341473, 0.0], [1.35185, 7.024419, 0.0], [0.225308, 2.809767, 25.827049]], "positions": [[0.902868, 3.211576, 22.634739], [6.273424, 4.771866, 20.570507], [2.272997, 5.568204, 22.641307], [0.995891, 4.755861, 20.528429], [3.634771, 7.895809, 22.659712], [2.262351, 7.191777, 20.583], [4.953037, 10.230827, 22.644286], [3.587868, 9.466134, 20.482817], [4.951775, 5.563034, 22.679891], [3.578474, 4.743721, 20.551294], [6.321469, 7.865378, 22.657082], [4.992962, 7.099325, 20.512741], [7.659033, 10.244788, 22.645814], [6.302421, 9.418321, 20.603267], [0.686711, 0.401295, 1.081702], [7.665914, 11.79725, 24.779835], [2.037118, 2.747386, 1.080806], [0.915997, 4.772589, 24.774962], [3.38613, 5.085299, 1.077103], [2.259016, 7.119687, 24.779676], [4.741876, 7.427949, 1.081066], [3.609691, 9.457248, 24.762253], [4.742724, 2.742212, 1.099537], [3.611227, 4.769961, 24.778631], [6.094287, 5.078427, 1.082655], [4.96678, 7.113478, 24.78574], [7.437415, 7.425723, 1.085965], [6.316775, 9.451075, 24.780367], [2.073836, 7.429092, 5.292091], [7.447708, 8.988986, 3.225661], [2.058842, 2.777042, 5.256673], [0.695641, 1.953935, 3.215358], [3.355308, 5.101786, 5.345286], [2.030174, 4.332796, 3.208727], [4.771797, 7.448068, 5.310386], [3.399852, 6.637977, 3.18046], [4.764372, 2.740607, 5.386003], [3.401707, 1.964692, 3.215275], [6.095573, 5.000514, 5.281654], [4.718445, 4.304192, 3.206577], [7.356886, 7.44464, 5.325313], [6.078654, 6.628881, 3.219114], [1.527866, 5.028132, 16.110754], [6.664718, 7.181141, 18.223745], [4.035603, 4.066397, 16.116173], [2.498455, 3.848061, 18.25843], [7.931295, 10.066205, 16.132493], [6.378504, 9.893301, 18.171444], [3.668701, 6.715937, 16.137154], [2.118374, 6.446765, 18.192878], [6.184978, 5.710265, 16.138042], [4.672639, 5.524188, 18.300774], [3.288831, 9.412189, 16.096887], [0.430285, 2.116533, 18.216664], [5.777623, 8.407314, 16.131516], [4.251338, 8.155354, 18.227038], [1.547048, 5.052375, 11.862162], [6.749485, 7.171768, 13.999498], [4.0543, 4.053639, 11.860983], [2.508498, 3.827598, 13.985798], [7.913766, 10.072383, 11.869683], [6.371462, 9.851587, 13.999765], [3.662779, 6.722991, 11.852136], [2.12053, 6.497933, 13.99763], [6.176185, 5.726581, 11.863688], [4.634583, 5.501326, 14.008517], [1.924368, 2.37216, 11.861516], [0.383234, 2.151433, 13.992624], [5.788143, 8.395804, 11.874574], [4.242523, 8.169536, 14.001038], [1.635983, 5.043784, 7.643166], [6.769664, 7.19568, 9.746989], [4.04586, 4.058929, 7.639888], [2.518893, 3.815795, 9.731402], [7.87046, 10.105978, 7.635613], [5.010824, 2.811502, 9.765272], [3.630803, 6.701983, 7.554616], [2.112703, 6.516207, 9.725546], [6.170389, 5.782035, 7.66414], [4.627182, 5.50647, 9.725727], [1.912656, 2.330351, 7.690208], [0.361871, 2.15711, 9.729363], [5.796156, 8.373907, 7.608014], [4.259148, 8.157594, 9.742872]]}, "relaxed_by_dft_angstrom": {"symbols": ["Ru", "Ru", "Ru", "Ru", "Ru", "Ru", "Ru", "Ru", "Ru", "Ru", "Ru", "Ru", "Ru", "Ru", "Ru", "Ru", "Ru", "Ru", "Ru", "Ru", "Ru", "Ru", "Ru", "Ru", "Ru", "Ru", "Ru", "Ru", "Ru", "Ru", "Ru", "Ru", "Ru", "Ru", "Ru", "Ru", "Ru", "Ru", "Ru", "Ru", "Ru", "Ru", "Ru", "Ru", "Ru", "Ru", "Ru", "Ru", "Ru", "Ru", "Ru", "Ru", "Ru", "Ru", "Ru", "Ru", "Ru", "Ru", "Ru", "Ru", "Ru", "Ru", "Ru", "Ru", "Ru", "Ru", "Ru", "Ru", "Ru", "Ru", "Ru", "Ru", "Ru", "Ru", "Ru", "Ru", "Ru", "Ru", "Ru", "Ru", "Ru", "Ru", "Ru", "Ru"], "cell": [[6.75925, 2.341473, 0.0], [1.35185, 7.024419, 0.0], [0.225308, 2.809767, 25.827049]], "positions": [[0.908792, 3.205476, 22.630252], [6.289533, 4.764894, 20.567296], [2.272858, 5.557547, 22.635755], [0.986373, 4.737231, 20.539075], [3.629604, 7.889319, 22.662644], [2.272736, 7.161603, 20.574546], [4.957556, 10.221301, 22.638516], [3.597254, 9.46409, 20.501941], [4.958827, 5.553173, 22.67764], [3.583399, 4.739599, 20.54551], [6.322589, 7.866634, 22.65319], [4.987436, 7.086538, 20.51908], [7.662405, 10.235023, 22.640287], [6.300674, 9.409823, 20.586335], [0.688528, 0.401273, 1.095444], [7.66629, 11.79822, 24.766783], [2.039298, 2.750667, 1.087625], [0.918363, 4.769259, 24.771678], [3.388663, 5.08893, 1.098839], [2.262864, 7.117142, 24.771539], [4.740085, 7.43395, 1.097937], [3.609862, 9.453592, 24.751876], [4.745325, 2.746498, 1.110454], [3.615456, 4.765013, 24.762643], [6.093595, 5.081548, 1.091955], [4.967098, 7.110065, 24.763826], [7.437149, 7.429977, 1.088748], [6.317033, 9.448626, 24.774463], [2.062757, 7.436791, 5.297872], [7.445714, 8.995305, 3.231039], [2.064392, 2.788939, 5.275507], [0.695929, 1.963811, 3.220875], [3.366294, 5.114991, 5.339251], [2.032436, 4.332841, 3.21257], [4.76922, 7.453279, 5.315918], [3.395908, 6.647746, 3.182224], [4.759841, 2.743291, 5.36512], [3.399234, 1.97564, 3.221279], [6.088373, 5.031912, 5.288662], [4.727035, 4.310366, 3.203161], [7.369325, 7.462649, 5.316503], [6.082201, 6.64078, 3.224191], [1.530126, 5.043136, 16.115482], [6.673588, 7.184978, 18.225622], [4.039669, 4.070057, 16.118487], [2.489797, 3.851593, 18.252466], [7.925754, 10.073951, 16.134712], [6.375124, 9.906801, 18.189666], [3.66809, 6.725406, 16.140739], [2.125283, 6.468551, 18.201953], [6.18271, 5.722132, 16.143165], [4.661313, 5.544233, 18.273199], [3.285354, 9.416169, 16.100107], [0.416734, 2.141605, 18.21412], [5.780229, 8.416187, 16.133762], [4.257736, 8.169572, 18.232619], [1.549224, 5.049625, 11.85374], [6.744457, 7.173854, 14.006943], [4.054473, 4.050647, 11.844917], [2.507241, 3.82872, 14.003605], [7.910844, 10.067573, 11.860994], [6.368734, 9.854477, 14.011397], [3.661501, 6.720672, 11.840802], [2.120823, 6.497823, 14.005657], [6.172593, 5.725614, 11.855891], [4.633011, 5.502563, 14.019895], [1.923936, 2.368489, 11.849815], [0.383732, 2.155296, 13.99988], [5.786143, 8.393932, 11.855855], [4.23963, 8.171379, 14.016644], [1.622238, 5.03875, 7.640122], [6.764555, 7.179211, 9.741753], [4.036976, 4.044691, 7.632622], [2.513121, 3.805672, 9.728886], [7.878681, 10.081303, 7.640669], [5.010843, 2.807336, 9.762901], [3.637635, 6.68282, 7.584277], [2.112224, 6.502581, 9.719521], [6.159208, 5.759993, 7.656279], [4.624528, 5.495915, 9.721134], [1.912095, 2.314523, 7.671173], [0.364678, 2.149043, 9.725783], [5.803502, 8.370088, 7.613211], [4.252063, 8.153317, 9.739669]]}}, {"cell": "Σ7(0001) twist boundary with one As", "site": "in place of one Ru, with the grains slid, 10 neighbours at 2.48–2.83 Å and the next at 3.53", "energy_from_the_grain_eV": -1.034, "k_mesh": [5, 5, 1], "energy_eV": -493786.63550700963, "stress_GPa": [[0.0628, 0.0225, 0.124], [0.0225, 0.0853, 0.1487], [0.124, 0.1487, -0.821]], "total_site_moment_bohr_magnetons": 0.0, "start_made_by": "relaxation in the learned potential PET-OMat", "start_angstrom": {"symbols": ["Ru", "Ru", "Ru", "Ru", "Ru", "Ru", "Ru", "Ru", "Ru", "Ru", "Ru", "Ru", "Ru", "Ru", "Ru", "Ru", "Ru", "Ru", "Ru", "Ru", "Ru", "Ru", "Ru", "Ru", "Ru", "Ru", "Ru", "Ru", "Ru", "Ru", "Ru", "Ru", "Ru", "Ru", "Ru", "Ru", "Ru", "Ru", "Ru", "Ru", "Ru", "Ru", "Ru", "Ru", "Ru", "Ru", "Ru", "Ru", "Ru", "As", "Ru", "Ru", "Ru", "Ru", "Ru", "Ru", "Ru", "Ru", "Ru", "Ru", "Ru", "Ru", "Ru", "Ru", "Ru", "Ru", "Ru", "Ru", "Ru", "Ru", "Ru", "Ru", "Ru", "Ru", "Ru", "Ru", "Ru", "Ru", "Ru", "Ru", "Ru", "Ru", "Ru", "Ru"], "cell": [[6.75925, 2.341473, 0.0], [1.35185, 7.024419, 0.0], [0.225308, 2.809767, 25.827049]], "positions": [[0.79597, 2.837296, 22.679944], [6.179693, 4.371582, 20.542246], [2.169209, 5.160102, 22.640416], [0.850635, 4.341437, 20.553857], [3.500803, 7.527021, 22.653281], [2.163317, 6.703698, 20.58205], [4.870551, 9.856562, 22.649818], [3.50511, 9.104511, 20.601907], [4.885649, 5.190405, 22.663603], [3.580157, 4.384715, 20.557004], [6.234185, 7.514537, 22.662702], [4.855439, 6.817689, 20.572869], [7.562604, 9.852538, 22.641713], [6.177251, 9.053138, 20.513885], [0.591597, 0.027305, 1.118431], [7.56785, 11.422566, 24.776134], [1.942981, 2.369854, 1.095371], [0.819035, 4.398478, 24.785493], [3.286288, 4.719855, 1.112685], [2.164724, 6.738978, 24.781626], [4.643447, 7.063038, 1.102514], [3.511788, 9.082241, 24.771542], [4.645078, 2.380657, 1.101468], [3.522304, 4.40025, 24.76444], [5.993529, 4.715631, 1.091394], [4.862487, 6.746205, 24.764045], [7.344361, 7.061646, 1.096018], [6.219748, 9.081378, 24.764698], [1.956404, 7.021999, 5.399106], [7.350725, 8.627943, 3.235656], [1.937809, 2.3344, 5.281931], [0.566686, 1.590823, 3.215607], [3.214555, 4.749711, 5.30859], [1.926491, 3.926964, 3.22811], [4.699889, 7.075809, 5.316181], [3.299663, 6.291429, 3.231758], [4.657787, 2.423432, 5.264623], [3.306067, 1.598499, 3.230607], [5.97223, 4.724419, 5.358108], [4.646938, 3.965801, 3.201188], [7.372201, 7.084566, 5.309891], [6.002362, 6.271229, 3.194977], [1.625196, 5.415695, 16.116566], [6.793056, 7.507578, 18.254556], [4.13719, 4.417837, 16.125706], [2.557419, 4.15992, 18.231955], [7.992494, 10.475998, 16.107937], [6.422601, 10.280534, 18.28018], [3.803695, 7.103827, 16.118731], [2.242472, 6.925754, 18.11549], [6.278099, 6.100616, 16.132793], [4.810624, 5.811861, 18.224256], [3.38938, 9.752763, 16.136005], [0.493397, 2.654501, 18.290373], [5.90598, 8.796137, 16.113855], [4.423681, 8.572146, 18.266201], [1.647285, 5.421489, 11.871826], [6.847699, 7.541503, 14.006086], [4.157845, 4.416869, 11.849196], [2.604693, 4.191654, 14.013994], [8.013026, 10.440325, 11.861728], [6.464903, 10.226554, 14.003902], [3.762976, 7.094141, 11.860345], [2.225148, 6.873829, 14.027083], [6.27095, 6.091875, 11.847159], [4.733066, 5.865345, 14.00923], [2.029189, 2.745912, 11.859622], [0.488351, 2.532836, 14.009486], [5.889238, 8.762781, 11.851273], [4.350149, 8.546946, 14.008563], [1.661901, 5.424437, 7.601546], [6.872693, 7.517689, 9.745094], [4.231303, 4.391741, 7.61399], [2.616762, 4.213595, 9.745751], [8.002322, 10.456857, 7.64837], [5.124123, 3.172346, 9.730815], [3.734819, 7.094204, 7.691459], [2.205891, 6.856716, 9.765495], [6.239039, 6.07343, 7.565466], [4.724381, 5.863557, 9.721313], [2.02779, 2.772277, 7.676494], [0.476892, 2.527011, 9.732073], [5.870262, 8.692263, 7.678855], [4.327692, 8.537657, 9.733935]]}, "relaxed_by_dft_angstrom": {"symbols": ["Ru", "Ru", "Ru", "Ru", "Ru", "Ru", "Ru", "Ru", "Ru", "Ru", "Ru", "Ru", "Ru", "Ru", "Ru", "Ru", "Ru", "Ru", "Ru", "Ru", "Ru", "Ru", "Ru", "Ru", "Ru", "Ru", "Ru", "Ru", "Ru", "Ru", "Ru", "Ru", "Ru", "Ru", "Ru", "Ru", "Ru", "Ru", "Ru", "Ru", "Ru", "Ru", "Ru", "Ru", "Ru", "Ru", "Ru", "Ru", "Ru", "As", "Ru", "Ru", "Ru", "Ru", "Ru", "Ru", "Ru", "Ru", "Ru", "Ru", "Ru", "Ru", "Ru", "Ru", "Ru", "Ru", "Ru", "Ru", "Ru", "Ru", "Ru", "Ru", "Ru", "Ru", "Ru", "Ru", "Ru", "Ru", "Ru", "Ru", "Ru", "Ru", "Ru", "Ru"], "cell": [[6.75925, 2.341473, 0.0], [1.35185, 7.024419, 0.0], [0.225308, 2.809767, 25.827049]], "positions": [[0.790054, 2.825645, 22.688769], [6.159081, 4.376272, 20.553678], [2.16292, 5.155411, 22.634586], [0.835444, 4.328514, 20.542631], [3.499121, 7.511681, 22.637704], [2.143242, 6.712409, 20.563298], [4.860915, 9.848315, 22.643809], [3.501382, 9.084082, 20.593297], [4.872454, 5.177361, 22.66268], [3.572696, 4.350619, 20.572493], [6.22609, 7.497581, 22.669908], [4.87389, 6.792844, 20.574532], [7.554455, 9.841426, 22.638849], [6.15853, 9.050308, 20.539456], [0.58742, 0.015806, 1.115537], [7.565079, 11.401933, 24.776419], [1.934141, 2.354651, 1.09565], [0.813571, 4.388789, 24.773416], [3.279067, 4.703001, 1.098791], [2.156786, 6.728038, 24.785626], [4.642173, 7.041136, 1.097659], [3.505495, 9.068016, 24.773399], [4.640131, 2.364786, 1.096457], [3.511953, 4.392259, 24.780705], [5.989874, 4.702009, 1.102935], [4.856968, 6.735855, 24.779248], [7.338053, 7.046376, 1.107623], [6.216371, 9.068783, 24.758473], [1.949606, 6.995919, 5.377478], [7.350526, 8.610167, 3.233719], [1.921574, 2.310293, 5.28099], [0.567696, 1.572088, 3.207864], [3.210861, 4.726064, 5.317578], [1.921287, 3.912581, 3.232599], [4.679972, 7.047165, 5.305338], [3.292922, 6.264055, 3.231756], [4.661362, 2.396005, 5.289453], [3.298113, 1.575826, 3.226531], [5.966634, 4.69097, 5.346863], [4.633367, 3.939607, 3.2101], [7.355207, 7.054794, 5.322988], [5.99385, 6.252329, 3.191888], [1.629527, 5.424664, 16.111462], [6.810159, 7.532744, 18.253684], [4.14784, 4.427829, 16.127014], [2.59288, 4.172406, 18.2415], [8.008293, 10.486506, 16.108131], [6.421638, 10.279863, 18.270231], [3.806708, 7.110886, 16.124405], [2.232374, 6.938914, 18.093405], [6.289022, 6.108902, 16.134112], [4.826848, 5.826977, 18.245122], [3.39937, 9.773165, 16.138193], [0.512845, 2.658539, 18.294826], [5.904376, 8.804288, 16.112407], [4.419525, 8.59246, 18.259863], [1.64638, 5.435245, 11.863095], [6.849273, 7.55615, 14.011171], [4.164259, 4.429226, 11.862227], [2.611145, 4.204009, 14.002849], [8.020155, 10.460152, 11.854119], [6.472855, 10.237832, 14.000849], [3.768648, 7.107704, 11.86257], [2.231873, 6.887942, 14.027857], [6.278733, 6.105866, 11.844242], [4.742846, 5.872928, 14.003997], [2.033901, 2.76386, 11.867604], [0.496633, 2.548745, 14.011919], [5.896763, 8.777652, 11.86209], [4.359167, 8.560389, 13.997263], [1.671685, 5.443771, 7.609437], [6.877, 7.547175, 9.746632], [4.239113, 4.428574, 7.632291], [2.623075, 4.229312, 9.744479], [7.995045, 10.485174, 7.628064], [5.128331, 3.191497, 9.726835], [3.741662, 7.120472, 7.654155], [2.21526, 6.882486, 9.778674], [6.255588, 6.093286, 7.599887], [4.731445, 5.885209, 9.718689], [2.027891, 2.802945, 7.676874], [0.482473, 2.543972, 9.728213], [5.878446, 8.721774, 7.668033], [4.339882, 8.558083, 9.730999]]}}, {"cell": "Σ7(0001) twist boundary with one As", "site": "in place of one Ru, 0.3 Å from site 3, 10 neighbours at 2.47–2.86 Å and the next at 3.34", "energy_from_the_grain_eV": -1.016, "k_mesh": [5, 5, 1], "energy_eV": -493786.6175053584, "stress_GPa": [[0.2279, 0.018, 0.2947], [0.018, 0.0833, 0.0288], [0.2947, 0.0288, -0.7714]], "total_site_moment_bohr_magnetons": 0.0, "start_made_by": "relaxation in the learned potential PET-OMat", "start_angstrom": {"symbols": ["Ru", "Ru", "Ru", "Ru", "Ru", "Ru", "Ru", "Ru", "Ru", "Ru", "Ru", "Ru", "Ru", "Ru", "Ru", "Ru", "Ru", "Ru", "Ru", "Ru", "Ru", "Ru", "Ru", "Ru", "Ru", "Ru", "Ru", "Ru", "Ru", "Ru", "Ru", "Ru", "Ru", "Ru", "Ru", "Ru", "Ru", "Ru", "Ru", "Ru", "Ru", "Ru", "Ru", "Ru", "Ru", "Ru", "Ru", "Ru", "Ru", "Ru", "Ru", "Ru", "Ru", "Ru", "Ru", "Ru", "Ru", "Ru", "Ru", "Ru", "Ru", "Ru", "Ru", "Ru", "Ru", "Ru", "Ru", "Ru", "Ru", "Ru", "As", "Ru", "Ru", "Ru", "Ru", "Ru", "Ru", "Ru", "Ru", "Ru", "Ru", "Ru", "Ru", "Ru"], "cell": [[6.75925, 2.341473, 0.0], [1.35185, 7.024419, 0.0], [0.225308, 2.809767, 25.827049]], "positions": [[1.20549, 3.145156, 22.646384], [6.597704, 4.704597, 20.611888], [2.555933, 5.468184, 22.633981], [1.199717, 4.695272, 20.520174], [3.913493, 7.823696, 22.684086], [2.589966, 7.032562, 20.56796], [5.271437, 10.134988, 22.641959], [3.899714, 9.4381, 20.578023], [5.23661, 5.47745, 22.65899], [3.858928, 4.630463, 20.511184], [6.59433, 7.803454, 22.66412], [5.207254, 7.009896, 20.526556], [7.973112, 10.145497, 22.644491], [6.672008, 9.32591, 20.557035], [0.973906, 0.32876, 1.099136], [7.956622, 11.723842, 24.7714], [2.336661, 2.675986, 1.092582], [1.205701, 4.697062, 24.770277], [3.683227, 5.014859, 1.11154], [2.55989, 7.037155, 24.775072], [5.037469, 7.354731, 1.096504], [3.903766, 9.3827, 24.770469], [5.037116, 2.671296, 1.110526], [3.908298, 4.687831, 24.757858], [6.392043, 5.009833, 1.107548], [5.257703, 7.032402, 24.771029], [7.735679, 7.352839, 1.08649], [6.614464, 9.374002, 24.778228], [2.279832, 7.382307, 5.321616], [7.727764, 8.917071, 3.234176], [2.419417, 2.722886, 5.311462], [1.002545, 1.895638, 3.222786], [3.695582, 5.057612, 5.269108], [2.332788, 4.242073, 3.229218], [5.021119, 7.310564, 5.344119], [3.679001, 6.600215, 3.181808], [5.017926, 2.698354, 5.327967], [3.687514, 1.879465, 3.206724], [6.40255, 4.959671, 5.324981], [5.044624, 4.237281, 3.215695], [7.729574, 7.362035, 5.293027], [6.380876, 6.572186, 3.227773], [1.264473, 5.12631, 16.115245], [6.47074, 7.25896, 18.247338], [3.757173, 4.149107, 16.116134], [2.243237, 3.882195, 18.259104], [7.609133, 10.143038, 16.140545], [6.042646, 9.966628, 18.227614], [3.35998, 6.804501, 16.145295], [1.771797, 6.57702, 18.235435], [5.895864, 5.819427, 16.14116], [4.380664, 5.661684, 18.198339], [3.01399, 9.481495, 16.129511], [0.110657, 2.238317, 18.168095], [5.498409, 8.48399, 16.149431], [3.977475, 8.202305, 18.30074], [1.253944, 5.123256, 11.846906], [6.462028, 7.252422, 14.015836], [3.764802, 4.118608, 11.859338], [2.216556, 3.901781, 14.011652], [7.621088, 10.148717, 11.875147], [6.075784, 9.926252, 14.017937], [3.379399, 6.796984, 11.857633], [1.827923, 6.57573, 14.009154], [5.874276, 5.8003, 11.869284], [4.341396, 5.580715, 14.014138], [1.633556, 2.44565, 11.865151], [0.096685, 2.233297, 14.008859], [5.492022, 8.473657, 11.858402], [3.952275, 8.246066, 14.032172], [1.298003, 5.162472, 7.755465], [6.434293, 7.2425, 9.75472], [3.795169, 4.063734, 7.614498], [2.22341, 3.86245, 9.749869], [7.628869, 10.196567, 7.598051], [4.747236, 2.890428, 9.762377], [3.470764, 6.812567, 7.603664], [1.83547, 6.599582, 9.771518], [5.82269, 5.813126, 7.619259], [4.325625, 5.547378, 9.724285], [1.609228, 2.334167, 7.6253], [0.073402, 2.235521, 9.750931], [5.437034, 8.495529, 7.618882], [3.942588, 8.240952, 9.741658]]}, "relaxed_by_dft_angstrom": {"symbols": ["Ru", "Ru", "Ru", "Ru", "Ru", "Ru", "Ru", "Ru", "Ru", "Ru", "Ru", "Ru", "Ru", "Ru", "Ru", "Ru", "Ru", "Ru", "Ru", "Ru", "Ru", "Ru", "Ru", "Ru", "Ru", "Ru", "Ru", "Ru", "Ru", "Ru", "Ru", "Ru", "Ru", "Ru", "Ru", "Ru", "Ru", "Ru", "Ru", "Ru", "Ru", "Ru", "Ru", "Ru", "Ru", "Ru", "Ru", "Ru", "Ru", "Ru", "Ru", "Ru", "Ru", "Ru", "Ru", "Ru", "Ru", "Ru", "Ru", "Ru", "Ru", "Ru", "Ru", "Ru", "Ru", "Ru", "Ru", "Ru", "Ru", "Ru", "As", "Ru", "Ru", "Ru", "Ru", "Ru", "Ru", "Ru", "Ru", "Ru", "Ru", "Ru", "Ru", "Ru"], "cell": [[6.75925, 2.341473, 0.0], [1.35185, 7.024419, 0.0], [0.225308, 2.809767, 25.827049]], "positions": [[1.134652, 3.207756, 22.641615], [6.5182, 4.790305, 20.590218], [2.490441, 5.541166, 22.637538], [1.169634, 4.757866, 20.504507], [3.850847, 7.881841, 22.682232], [2.508423, 7.122842, 20.574503], [5.19542, 10.204963, 22.642472], [3.837768, 9.476376, 20.547667], [5.172593, 5.544413, 22.664776], [3.782996, 4.704069, 20.545631], [6.539719, 7.863882, 22.665155], [5.168487, 7.08535, 20.527179], [7.9036, 10.225066, 22.643873], [6.587945, 9.402391, 20.583668], [0.907465, 0.38467, 1.095502], [7.890507, 11.786771, 24.770704], [2.270038, 2.736098, 1.095563], [1.141057, 4.7586, 24.767269], [3.614848, 5.069442, 1.103944], [2.493855, 7.100189, 24.777989], [4.975255, 7.409793, 1.092756], [3.838586, 9.44415, 24.764298], [4.974085, 2.727451, 1.113597], [3.840389, 4.751436, 24.769239], [6.328395, 5.066693, 1.101098], [5.194542, 7.096535, 24.774024], [7.669142, 7.41208, 1.087521], [6.548345, 9.435777, 24.777587], [2.271923, 7.447159, 5.324096], [7.672476, 8.975749, 3.239017], [2.347573, 2.765083, 5.286074], [0.940054, 1.93941, 3.212014], [3.630097, 5.083133, 5.276826], [2.262056, 4.308701, 3.233337], [4.960111, 7.36838, 5.323415], [3.617857, 6.643443, 3.175544], [4.948466, 2.771369, 5.352134], [3.629565, 1.935383, 3.212329], [6.342569, 4.99079, 5.293195], [4.972596, 4.289498, 3.223664], [7.648249, 7.420813, 5.340919], [6.321397, 6.619631, 3.236896], [1.319632, 5.055863, 16.096643], [6.505757, 7.184951, 18.242886], [3.818863, 4.083435, 16.120458], [2.301133, 3.845181, 18.265346], [7.684232, 10.077538, 16.142815], [6.104856, 9.884762, 18.206096], [3.434366, 6.736304, 16.14843], [1.861636, 6.493928, 18.221894], [5.966792, 5.738777, 16.149115], [4.451874, 5.58037, 18.235179], [3.073933, 9.424178, 16.126156], [0.200997, 2.137316, 18.194607], [5.559078, 8.415148, 16.149984], [4.037202, 8.148099, 18.272416], [1.315471, 5.066407, 11.845294], [6.525529, 7.188739, 14.01389], [3.826528, 4.060468, 11.864925], [2.282072, 3.841212, 14.008604], [7.685389, 10.095571, 11.876521], [6.140897, 9.86695, 14.011834], [3.448758, 6.743706, 11.859057], [1.894905, 6.515414, 14.015301], [5.941386, 5.738174, 11.871148], [4.409317, 5.519283, 14.009463], [1.690336, 2.386241, 11.867136], [0.15971, 2.169841, 14.004478], [5.55527, 8.422187, 11.864924], [4.017354, 8.184637, 14.027771], [1.38889, 5.113268, 7.758992], [6.507437, 7.197157, 9.758219], [3.853855, 4.032215, 7.611337], [2.283673, 3.811083, 9.749761], [7.658329, 10.156094, 7.598558], [4.797867, 2.840878, 9.766225], [3.513403, 6.775903, 7.574412], [1.896633, 6.550166, 9.772394], [5.883312, 5.744732, 7.634198], [4.384451, 5.499041, 9.733774], [1.670343, 2.273549, 7.631005], [0.133563, 2.175611, 9.734034], [5.518801, 8.426768, 7.616897], [4.015054, 8.183605, 9.738259]]}}], "run_times": ["r²SCAN lattice constants in the DFT code (2 atoms): 54 s on 16 vCPUs (Intel Xeon).", "r²SCAN equation of state in the DFT code (2 atoms): 19 s on 16 vCPUs (AMD EPYC).", "vibrations with the learned potential PET-OMat (96 atoms): 56 s on 16 vCPUs (AMD EPYC).", "search for sites, and vibrations, with the learned potential PET-OMat, 4 runs (80 to 96 atoms): 59 to 141 s each on 16 vCPUs (Intel Xeon).", "r²SCAN relaxation, 13 runs (80 to 96 atoms): 39 to 1,027 s each on 16 vCPUs (AMD EPYC, Intel Xeon).", "search for the boundary's structure with the learned potential PET-OMat, 3 runs (80 to 88 atoms): 65 to 67 s each on 16 vCPUs (AMD EPYC)."]}